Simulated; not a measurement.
{"material": "S in Al at 600 K", "family": "solutes at the grain boundaries of a chip's metals", "design": {"metal": "Al", "solute": "S", "kelvin": 600}, "subject": "A solute's segregation to high-angle grain boundaries of a metal", "method": "The DFT code: r²SCAN with PAW at 420 eV and Gaussian smearing of 0.2 eV, extrapolated to none, with spin where the host is Ni, and a starting spin on solutes that may keep one. One solute lies in a cube of 108 atoms, or at one of three high-angle boundaries in a periodic bicrystal of 88 to 100. The learned potential PET-OMat (or PET-MAD, for O and F in Ni) picks up to four sites at each, and DFT relaxes them. The boundaries' widths, the harmonic vibrations and the thermal expansion come from such a potential. White and Coghlan's isotherm combines the sites. Each energy is corrected, from DFT's stress, for the strain that the cell would release if the grain could swell or the boundary widen. The boundary's stiffness is the potential's.", "check_against_measurements": {"summary": "Fourteen pairs, eleven in Cu or Ni and one each in Al, Pt and Nb, were compared with tracer diffusion, Auger spectra, microanalysis and boundary energies (among them Divinski and co-workers' on Ag, Bi, Ge and Ni in Cu), whose methods can differ by 0.3 eV, and by 0.9 for Fe in Cu. The change between two solutes, which was tested only in Cu and Ni, was 0.28 eV off, against 0.46 for predicting no change (in Cu alone, 0.27 against 0.34), with 17 of 18 large changes in the right direction, and our values were on average 0.2 eV too strong, and up to 0.5, or 0.7 for Co in Nb, a metal that isn't offered because one of our boundaries in it is unsound. The measured values were about 0.6 of ours, so the error grows with the strength, and none stronger than −1.1 eV was checked outside Fe. In Fe, which isn't offered, ten pairs did worse than predicting no change (0.55 against 0.35). Six more pairs, whose measurements are probably only bounds, came out 0.2 to 0.7 eV stronger than those, and nothing checks a solute in Ag, the deepest site or the added volume. The clean boundaries' energies, which the reports print, failed a check against hot metals (0.92 J/m² in Cu, against 0.63).", "properties": {"free energy of segregation to the boundaries": {"bar": "missed, with an error in a change of 0.28 eV on the fourteen pairs that we picked after seeing the measurements and before calculating, which is just at the bar and beats the 0.46 of predicting no change, and of 0.47 eV, with 12 of 18 large changes in the right direction, under the rules as first written, where predicting no change gives 0.39", "least_change_taken_as_resolved": "0.55 eV"}}, "failed": {"a clean boundary's energy": "an error in a change of 0.60 in the logarithm, against a bar of 0.30 and 0.50 for predicting no change"}}, "limits": "Three ordered boundaries stand for a polycrystal's. The sites fill independently, so solutes neither attract nor repel one another, beyond their own images 7 to 10 Å away. Whether the solute would dissolve or precipitate isn't tested. A site is set aside if the boundary rebuilds around it and stays so without the solute. In the small cell one grain can slide about 1 Å towards a solute. Such sites are kept, and their number is rough. A solute with no preference comes out near −0.05 eV, since the sites that are counted can make several monolayers. A solute with spin starts from one state in each cell, and no lower one is sought. In test cells of non-magnetic metals, of which only Cu's had a grain boundary, other starts lowered none by more than 0.13 eV, except Co in Au (0.7 eV).", "values": [{"property": "volume that one dissolved atom adds", "value": 6.942, "unit": "Å³"}, {"property": "free energy of segregation to the boundaries", "value": -1.07, "unit": "eV"}, {"property": "segregation energy at the deepest site that was calculated", "value": -1.347, "unit": "eV"}], "free_energy_of_segregation_eV_by_kelvin": {"400": -1.101, "500": -1.086, "600": -1.07, "700": -1.053, "800": -1.037, "900": -1.022}, "report": "Al is fcc here, with a = 3.993 Å and a bulk modulus of 92 GPa.\nIn the grain, S (in place of one Al, 3 neighbours at 2.38 Å and the next at 2.96) changes the volume by +6.94 Å³, or +44% of one Al atom's. The learned potential PET-OMat relaxed that cell, and r²SCAN relaxed it further.\nThe energy to move one S from the grain to each site, without vibrations, so that a negative one attracts it. The learned potential PET-OMat picked and first relaxed these sites, and r²SCAN in the DFT code relaxed them further wherever its forces asked for that. A site's number names a place in that clean boundary, and is the same for every solute in this metal. Its count can take in other sites that are nearly alike.\n  Σ5(210) tilt, clean 0.66 J/m² at 0 K:\n    -1.35 eV, counted as 5.6 sites/nm² (in place of one Al, 1.4 Å from site 1, with like sites only 2.54 Å apart, 4 neighbours at 2.29–2.51 Å and the next at 3.30)\n    -1.07 eV, counted as 5.6 sites/nm² (interstitial, 5 neighbours at 2.39–2.49 Å and the next at 3.41)\n    -0.96 eV, counted as 5.6 sites/nm² (in place of one Al, 1.0 Å from site 2, 4 neighbours at 2.38–2.51 Å and the next at 3.26)\n  Σ9(221) tilt, clean 0.61 J/m² at 0 K:\n    -1.27 eV, counted as 4.2 sites/nm² (interstitial, with the grains slid, 4 neighbours at 2.34–2.47 Å and the next at 3.03)\n    -1.14 eV, counted as 4.2 sites/nm² (interstitial, with like sites only 2.81 Å apart, 4 neighbours at 2.34–2.49 Å and the next at 2.98)\n    -1.09 eV, counted as 4.2 sites/nm² (in place of one Al, with the grains slid, 4 neighbours at 2.31–2.63 Å and the next at 3.23)\n  Σ5(100) twist, clean 0.49 J/m² at 0 K:\n    -0.90 eV, counted as 10.0 sites/nm² (in place of one Al, 0.8 Å from site 1, with like sites only 2.62 Å apart, 4 neighbours at 2.29–2.56 Å and the next at 3.10)\n    -0.66 eV, counted as 5.0 sites/nm² (in place of one Al, 0.8 Å from site 2, 4 neighbours at 2.47 Å and the next at 3.12)\n    -0.46 eV, counted as 20.1 sites/nm² (in place of one Al, 1.3 Å from site 3, with like sites only 2.79 Å apart, 4 neighbours at 2.34–2.46 Å and the next at 2.89)\n    -0.26 eV, counted as 20.1 sites/nm² (interstitial, with like sites only 2.49 Å apart, 4 neighbours at 2.30–2.35 Å and the next at 2.96)\nTo the three boundaries together, at 600 K and a quarter of a monolayer, the free energy of segregation is -1.07 eV. It would be -1.13 without the vibrations and thermal expansion, which are the learned potential's, on the structures that it relaxed.\nThe isotherm gives every solute a lone atom's energy, even on neighbouring sites. If only every second one could fill where like sites are marked as close, and no site but those listed, the free energy would be -1.02 eV.", "cells": [{"cell": "clean grain", "dft_version": "0.2.0", "k_mesh": [8, 8, 8], "energy_eV": -58364.29508489518, "stress_GPa": [[-0.036, 0.0, -0.0], [0.0, -0.036, 0.0], [-0.0, 0.0, -0.036]], "total_site_moment_bohr_magnetons": 0.0, "start_made_by": "the ideal lattice", "start_angstrom": {"symbols": ["Al", "Al", "Al", "Al", "Al", "Al", "Al", "Al", "Al", "Al", "Al", "Al", "Al", "Al", "Al", "Al", "Al", "Al", "Al", "Al", "Al", "Al", "Al", "Al", "Al", "Al", "Al", "Al", "Al", "Al", "Al", "Al", "Al", "Al", "Al", "Al", "Al", "Al", "Al", "Al", "Al", "Al", "Al", "Al", "Al", "Al", "Al", "Al", "Al", "Al", "Al", "Al", "Al", "Al", "Al", "Al", "Al", "Al", "Al", "Al", "Al", "Al", "Al", "Al", "Al", "Al", "Al", "Al", "Al", "Al", "Al", "Al", "Al", "Al", "Al", "Al", "Al", "Al", "Al", "Al", "Al", "Al", "Al", "Al", "Al", "Al", "Al", "Al", "Al", "Al", "Al", "Al", "Al", "Al", "Al", "Al", "Al", "Al", "Al", "Al", "Al", "Al", "Al", "Al", "Al", "Al", "Al", "Al"], "cell": [[11.9796, 0.0, 0.0], [0.0, 11.9796, 0.0], [0.0, 0.0, 11.9796]], "positions": [[0.0, 0.0, 0.0], [0.0, 1.9966, 1.9966], [1.9966, 0.0, 1.9966], [1.9966, 1.9966, 0.0], [0.0, 0.0, 3.9932], [0.0, 1.9966, 5.9898], [1.9966, 0.0, 5.9898], [1.9966, 1.9966, 3.9932], [0.0, 0.0, 7.9864], [0.0, 1.9966, 9.983], [1.9966, 0.0, 9.983], [1.9966, 1.9966, 7.9864], [0.0, 3.9932, 0.0], [0.0, 5.9898, 1.9966], [1.9966, 3.9932, 1.9966], [1.9966, 5.9898, 0.0], [0.0, 3.9932, 3.9932], [0.0, 5.9898, 5.9898], [1.9966, 3.9932, 5.9898], [1.9966, 5.9898, 3.9932], [0.0, 3.9932, 7.9864], [0.0, 5.9898, 9.983], [1.9966, 3.9932, 9.983], [1.9966, 5.9898, 7.9864], [0.0, 7.9864, 0.0], [0.0, 9.983, 1.9966], [1.9966, 7.9864, 1.9966], [1.9966, 9.983, 0.0], [0.0, 7.9864, 3.9932], [0.0, 9.983, 5.9898], [1.9966, 7.9864, 5.9898], [1.9966, 9.983, 3.9932], [0.0, 7.9864, 7.9864], [0.0, 9.983, 9.983], [1.9966, 7.9864, 9.983], [1.9966, 9.983, 7.9864], [3.9932, 0.0, 0.0], [3.9932, 1.9966, 1.9966], [5.9898, 0.0, 1.9966], [5.9898, 1.9966, 0.0], [3.9932, 0.0, 3.9932], [3.9932, 1.9966, 5.9898], [5.9898, 0.0, 5.9898], [5.9898, 1.9966, 3.9932], [3.9932, 0.0, 7.9864], [3.9932, 1.9966, 9.983], [5.9898, 0.0, 9.983], [5.9898, 1.9966, 7.9864], [3.9932, 3.9932, 0.0], [3.9932, 5.9898, 1.9966], [5.9898, 3.9932, 1.9966], [5.9898, 5.9898, 0.0], [3.9932, 3.9932, 3.9932], [3.9932, 5.9898, 5.9898], [5.9898, 3.9932, 5.9898], [5.9898, 5.9898, 3.9932], [3.9932, 3.9932, 7.9864], [3.9932, 5.9898, 9.983], [5.9898, 3.9932, 9.983], [5.9898, 5.9898, 7.9864], [3.9932, 7.9864, 0.0], [3.9932, 9.983, 1.9966], [5.9898, 7.9864, 1.9966], [5.9898, 9.983, 0.0], [3.9932, 7.9864, 3.9932], [3.9932, 9.983, 5.9898], [5.9898, 7.9864, 5.9898], [5.9898, 9.983, 3.9932], [3.9932, 7.9864, 7.9864], [3.9932, 9.983, 9.983], [5.9898, 7.9864, 9.983], [5.9898, 9.983, 7.9864], [7.9864, 0.0, 0.0], [7.9864, 1.9966, 1.9966], [9.983, 0.0, 1.9966], [9.983, 1.9966, 0.0], [7.9864, 0.0, 3.9932], [7.9864, 1.9966, 5.9898], [9.983, 0.0, 5.9898], [9.983, 1.9966, 3.9932], [7.9864, 0.0, 7.9864], [7.9864, 1.9966, 9.983], [9.983, 0.0, 9.983], [9.983, 1.9966, 7.9864], [7.9864, 3.9932, 0.0], [7.9864, 5.9898, 1.9966], [9.983, 3.9932, 1.9966], [9.983, 5.9898, 0.0], [7.9864, 3.9932, 3.9932], [7.9864, 5.9898, 5.9898], [9.983, 3.9932, 5.9898], [9.983, 5.9898, 3.9932], [7.9864, 3.9932, 7.9864], [7.9864, 5.9898, 9.983], [9.983, 3.9932, 9.983], [9.983, 5.9898, 7.9864], [7.9864, 7.9864, 0.0], [7.9864, 9.983, 1.9966], [9.983, 7.9864, 1.9966], [9.983, 9.983, 0.0], [7.9864, 7.9864, 3.9932], [7.9864, 9.983, 5.9898], [9.983, 7.9864, 5.9898], [9.983, 9.983, 3.9932], [7.9864, 7.9864, 7.9864], [7.9864, 9.983, 9.983], [9.983, 7.9864, 9.983], [9.983, 9.983, 7.9864]]}, "relaxed_by_dft_angstrom": {"symbols": ["Al", "Al", "Al", "Al", "Al", "Al", "Al", "Al", "Al", "Al", "Al", "Al", "Al", "Al", "Al", "Al", "Al", "Al", "Al", "Al", "Al", "Al", "Al", "Al", "Al", "Al", "Al", "Al", "Al", "Al", "Al", "Al", "Al", "Al", "Al", "Al", "Al", "Al", "Al", "Al", "Al", "Al", "Al", "Al", "Al", "Al", "Al", "Al", "Al", "Al", "Al", "Al", "Al", "Al", "Al", "Al", "Al", "Al", "Al", "Al", "Al", "Al", "Al", "Al", "Al", "Al", "Al", "Al", "Al", "Al", "Al", "Al", "Al", "Al", "Al", "Al", "Al", "Al", "Al", "Al", "Al", "Al", "Al", "Al", "Al", "Al", "Al", "Al", "Al", "Al", "Al", "Al", "Al", "Al", "Al", "Al", "Al", "Al", "Al", "Al", "Al", "Al", "Al", "Al", "Al", "Al", "Al", "Al"], "cell": [[11.9796, 0.0, 0.0], [0.0, 11.9796, 0.0], [0.0, 0.0, 11.9796]], "positions": [[0.0, 0.0, -0.0], [0.0, 1.9966, 1.9966], [1.9966, 0.0, 1.9966], [1.9966, 1.9966, -0.0], [0.0, 0.0, 3.9932], [0.0, 1.9966, 5.9898], [1.9966, 0.0, 5.9898], [1.9966, 1.9966, 3.9932], [0.0, 0.0, 7.9864], [0.0, 1.9966, 9.983], [1.9966, 0.0, 9.983], [1.9966, 1.9966, 7.9864], [0.0, 3.9932, -0.0], [0.0, 5.9898, 1.9966], [1.9966, 3.9932, 1.9966], [1.9966, 5.9898, -0.0], [0.0, 3.9932, 3.9932], [0.0, 5.9898, 5.9898], [1.9966, 3.9932, 5.9898], [1.9966, 5.9898, 3.9932], [0.0, 3.9932, 7.9864], [0.0, 5.9898, 9.983], [1.9966, 3.9932, 9.983], [1.9966, 5.9898, 7.9864], [0.0, 7.9864, -0.0], [0.0, 9.983, 1.9966], [1.9966, 7.9864, 1.9966], [1.9966, 9.983, -0.0], [0.0, 7.9864, 3.9932], [0.0, 9.983, 5.9898], [1.9966, 7.9864, 5.9898], [1.9966, 9.983, 3.9932], [0.0, 7.9864, 7.9864], [0.0, 9.983, 9.983], [1.9966, 7.9864, 9.983], [1.9966, 9.983, 7.9864], [3.9932, 0.0, -0.0], [3.9932, 1.9966, 1.9966], [5.9898, 0.0, 1.9966], [5.9898, 1.9966, -0.0], [3.9932, 0.0, 3.9932], [3.9932, 1.9966, 5.9898], [5.9898, 0.0, 5.9898], [5.9898, 1.9966, 3.9932], [3.9932, 0.0, 7.9864], [3.9932, 1.9966, 9.983], [5.9898, 0.0, 9.983], [5.9898, 1.9966, 7.9864], [3.9932, 3.9932, -0.0], [3.9932, 5.9898, 1.9966], [5.9898, 3.9932, 1.9966], [5.9898, 5.9898, -0.0], [3.9932, 3.9932, 3.9932], [3.9932, 5.9898, 5.9898], [5.9898, 3.9932, 5.9898], [5.9898, 5.9898, 3.9932], [3.9932, 3.9932, 7.9864], [3.9932, 5.9898, 9.983], [5.9898, 3.9932, 9.983], [5.9898, 5.9898, 7.9864], [3.9932, 7.9864, -0.0], [3.9932, 9.983, 1.9966], [5.9898, 7.9864, 1.9966], [5.9898, 9.983, -0.0], [3.9932, 7.9864, 3.9932], [3.9932, 9.983, 5.9898], [5.9898, 7.9864, 5.9898], [5.9898, 9.983, 3.9932], [3.9932, 7.9864, 7.9864], [3.9932, 9.983, 9.983], [5.9898, 7.9864, 9.983], [5.9898, 9.983, 7.9864], [7.9864, 0.0, -0.0], [7.9864, 1.9966, 1.9966], [9.983, 0.0, 1.9966], [9.983, 1.9966, -0.0], [7.9864, 0.0, 3.9932], [7.9864, 1.9966, 5.9898], [9.983, 0.0, 5.9898], [9.983, 1.9966, 3.9932], [7.9864, 0.0, 7.9864], [7.9864, 1.9966, 9.983], [9.983, 0.0, 9.983], [9.983, 1.9966, 7.9864], [7.9864, 3.9932, -0.0], [7.9864, 5.9898, 1.9966], [9.983, 3.9932, 1.9966], [9.983, 5.9898, -0.0], [7.9864, 3.9932, 3.9932], [7.9864, 5.9898, 5.9898], [9.983, 3.9932, 5.9898], [9.983, 5.9898, 3.9932], [7.9864, 3.9932, 7.9864], [7.9864, 5.9898, 9.983], [9.983, 3.9932, 9.983], [9.983, 5.9898, 7.9864], [7.9864, 7.9864, -0.0], [7.9864, 9.983, 1.9966], [9.983, 7.9864, 1.9966], [9.983, 9.983, -0.0], [7.9864, 7.9864, 3.9932], [7.9864, 9.983, 5.9898], [9.983, 7.9864, 5.9898], [9.983, 9.983, 3.9932], [7.9864, 7.9864, 7.9864], [7.9864, 9.983, 9.983], [9.983, 7.9864, 9.983], [9.983, 9.983, 7.9864]]}}, {"cell": "grain with one S", "site": "in place of one Al, 3 neighbours at 2.38 Å and the next at 2.96", "energy_from_the_grain_eV": 0.0, "k_mesh": [8, 8, 8], "energy_eV": -58729.085137664355, "stress_GPa": [[-0.4067, -0.0637, -0.0637], [-0.0637, -0.4067, 0.0637], [-0.0637, 0.0637, -0.4067]], "total_site_moment_bohr_magnetons": 0.0, "start_made_by": "relaxation in the learned potential PET-OMat", "start_angstrom": {"symbols": ["S", "Al", "Al", "Al", "Al", "Al", "Al", "Al", "Al", "Al", "Al", "Al", "Al", "Al", "Al", "Al", "Al", "Al", "Al", "Al", "Al", "Al", "Al", "Al", "Al", "Al", "Al", "Al", "Al", "Al", "Al", "Al", "Al", "Al", "Al", "Al", "Al", "Al", "Al", "Al", "Al", "Al", "Al", "Al", "Al", "Al", "Al", "Al", "Al", "Al", "Al", "Al", "Al", "Al", "Al", "Al", "Al", "Al", "Al", "Al", "Al", "Al", "Al", "Al", "Al", "Al", "Al", "Al", "Al", "Al", "Al", "Al", "Al", "Al", "Al", "Al", "Al", "Al", "Al", "Al", "Al", "Al", "Al", "Al", "Al", "Al", "Al", "Al", "Al", "Al", "Al", "Al", "Al", "Al", "Al", "Al", "Al", "Al", "Al", "Al", "Al", "Al", "Al", "Al", "Al", "Al", "Al", "Al"], "cell": [[11.9796, 0.0, 0.0], [0.0, 11.9796, 0.0], [0.0, 0.0, 11.9796]], "positions": [[0.401375, -0.39773, -0.394458], [0.005038, 1.98776, 1.991032], [2.016546, 0.023287, 2.036382], [2.016546, 2.03311, 0.026559], [0.001796, 0.001848, 3.97209], [0.001049, 1.998267, 5.998295], [1.98718, 0.008214, 6.005069], [2.001131, 2.012347, 4.015326], [-0.013734, 0.017379, 8.003811], [-0.019643, 2.03311, 9.969971], [2.062626, 0.066308, 9.923891], [2.001857, 2.026644, 7.986703], [0.001796, 3.968818, 0.00512], [0.001049, 5.995023, 2.001539], [2.001131, 4.012054, 2.015619], [1.98718, 6.001798, 0.011486], [-0.000803, 3.988701, 3.991972], [-0.004955, 5.988284, 5.991556], [1.993321, 4.009123, 5.997649], [1.993321, 5.994377, 4.012395], [-0.002246, 4.006827, 7.991404], [-0.004569, 6.001798, 9.999337], [1.997501, 4.016931, 9.989016], [1.994756, 6.004031, 8.00232], [-0.013734, 8.00054, 0.02065], [-0.019643, 9.966699, 2.036382], [2.001857, 7.983431, 2.029916], [2.062626, 9.920619, 0.06958], [-0.002246, 7.988132, 4.010099], [-0.004569, 9.996065, 6.005069], [1.994756, 7.999048, 6.007303], [1.997501, 9.985744, 4.020203], [-0.012265, 7.95699, 7.960261], [-0.062663, 9.920619, 9.923891], [1.976704, 8.017023, 10.009813], [1.976704, 10.006541, 8.020294], [3.982705, 0.017379, 0.02065], [4.007185, 2.016914, 2.020186], [5.988222, 0.002595, 2.001539], [5.988222, 1.998267, 0.005867], [3.995113, 0.005891, 4.010099], [3.992669, 2.010994, 5.993357], [5.99496, 0.0086, 5.991556], [5.994401, 1.998509, 3.999458], [4.026255, 0.01591, 7.960261], [3.999813, 2.026644, 9.98466], [5.981447, 0.008214, 9.999337], [5.99316, 2.010994, 7.993847], [3.995113, 4.006827, 0.009163], [3.992669, 5.990085, 2.014266], [5.994401, 3.996186, 2.001781], [5.99496, 5.988284, 0.011871], [3.999762, 4.00725, 4.010522], [3.990627, 6.003031, 6.006302], [5.991071, 3.998258, 5.995446], [5.991071, 5.992174, 4.00153], [3.996616, 4.009928, 7.989901], [3.984196, 6.004031, 9.99176], [5.988868, 4.009123, 9.993196], [5.980214, 6.003031, 7.99589], [4.026255, 7.95699, 0.019182], [3.999813, 9.981388, 2.029916], [5.99316, 7.990576, 2.014266], [5.981447, 9.996065, 0.011486], [3.996616, 7.986629, 4.0132], [3.984196, 9.988488, 6.007303], [5.980214, 7.992618, 6.006302], [5.988868, 9.989924, 4.012395], [3.970592, 8.012653, 8.015925], [3.966222, 10.006541, 10.009813], [5.979213, 7.999048, 9.99176], [5.979213, 9.988488, 8.00232], [8.014427, 0.001848, 0.00512], [7.984279, 1.998164, 2.001436], [9.995485, -0.001393, 1.991032], [9.995485, 1.98776, 0.001879], [7.994544, 0.004448, 3.991972], [7.987059, 1.998509, 5.992116], [9.984978, 0.002595, 5.998295], [9.985081, 1.998164, 4.002237], [7.976417, 0.005891, 7.991404], [7.971191, 2.012347, 9.985385], [9.950135, 0.023287, 9.969971], [9.96633, 2.016914, 7.979332], [7.994544, 3.988701, 0.00772], [7.987059, 5.988844, 2.001781], [9.985081, 3.998966, 2.001436], [9.984978, 5.995023, 0.005867], [7.986512, 3.996733, 4.000004], [7.984987, 5.992174, 5.995446], [9.984736, 3.996186, 5.992116], [9.984736, 5.988844, 3.999458], [7.975995, 4.00725, 7.986755], [7.974122, 5.994377, 9.993196], [9.970898, 4.012054, 9.985385], [9.972251, 5.990085, 7.993847], [7.976417, 7.988132, 0.009163], [7.971191, 9.982113, 2.015619], [9.96633, 7.97606, 2.020186], [9.950135, 9.966699, 0.026559], [7.975995, 7.983483, 4.010522], [7.974122, 9.989924, 5.997649], [9.972251, 7.990576, 5.993357], [9.970898, 9.982113, 4.015326], [7.973316, 7.986629, 7.989901], [7.966314, 9.985744, 9.989016], [9.956601, 7.983431, 9.98466], [9.956601, 9.981388, 7.986703]]}, "relaxed_by_dft_angstrom": {"symbols": ["S", "Al", "Al", "Al", "Al", "Al", "Al", "Al", "Al", "Al", "Al", "Al", "Al", "Al", "Al", "Al", "Al", "Al", "Al", "Al", "Al", "Al", "Al", "Al", "Al", "Al", "Al", "Al", "Al", "Al", "Al", "Al", "Al", "Al", "Al", "Al", "Al", "Al", "Al", "Al", "Al", "Al", "Al", "Al", "Al", "Al", "Al", "Al", "Al", "Al", "Al", "Al", "Al", "Al", "Al", "Al", "Al", "Al", "Al", "Al", "Al", "Al", "Al", "Al", "Al", "Al", "Al", "Al", "Al", "Al", "Al", "Al", "Al", "Al", "Al", "Al", "Al", "Al", "Al", "Al", "Al", "Al", "Al", "Al", "Al", "Al", "Al", "Al", "Al", "Al", "Al", "Al", "Al", "Al", "Al", "Al", "Al", "Al", "Al", "Al", "Al", "Al", "Al", "Al", "Al", "Al", "Al", "Al"], "cell": [[11.9796, 0.0, 0.0], [0.0, 11.9796, 0.0], [0.0, 0.0, 11.9796]], "positions": [[0.421432, -0.417788, -0.414516], [0.000451, 1.988968, 1.992239], [2.016464, 0.027583, 2.036568], [2.016464, 2.033296, 0.030855], [-0.001739, 0.005384, 3.993753], [-0.003249, 2.007386, 5.999641], [1.992576, 0.009622, 6.001156], [2.000058, 2.010343, 4.015738], [-0.008399, 0.012044, 7.983252], [-0.023938, 2.033296, 9.970053], [2.071111, 0.058869, 9.915405], [1.996599, 2.020523, 7.985677], [-0.001739, 3.990481, 0.008656], [-0.003249, 5.99637, 2.010657], [2.000058, 4.012466, 2.013614], [1.992576, 5.997884, 0.012894], [-0.002092, 3.987664, 3.990936], [-0.007402, 5.991433, 5.994705], [1.989304, 4.008776, 5.998294], [1.989304, 5.995023, 4.012048], [-0.004753, 4.001709, 7.994845], [-0.005977, 5.997884, 9.99394], [1.999747, 4.012478, 9.98677], [1.993369, 5.995305, 7.999153], [-0.008399, 7.97998, 0.015316], [-0.023938, 9.966781, 2.036568], [1.996599, 7.982405, 2.023795], [2.071111, 9.912134, 0.06214], [-0.004753, 7.991573, 4.004981], [-0.005977, 9.990668, 6.001156], [1.993369, 7.995881, 5.998577], [1.999747, 9.983498, 4.01575], [-0.011646, 7.966154, 7.969426], [-0.055224, 9.912134, 9.915405], [1.983789, 8.006414, 10.002728], [1.983789, 9.999456, 8.009685], [4.003264, 0.012044, 0.015316], [4.008487, 2.015702, 2.018974], [5.986875, 0.006894, 2.010657], [5.986875, 2.007386, 0.010165], [3.991672, 0.008398, 4.004981], [3.990261, 2.010546, 5.99133], [5.991812, 0.011047, 5.994705], [5.991846, 2.002193, 4.004136], [4.01709, 0.015291, 7.969426], [4.00084, 2.020523, 9.989918], [5.985361, 0.009622, 9.99394], [5.995187, 2.010546, 7.996256], [3.991672, 4.001709, 0.01167], [3.990261, 5.988058, 2.013818], [5.991846, 4.000864, 2.005465], [5.991812, 5.991433, 0.014319], [3.992242, 4.008323, 4.011595], [3.990174, 6.002617, 6.005889], [5.986726, 4.000636, 5.99979], [5.986726, 5.996518, 4.003907], [3.995087, 4.002077, 7.99143], [3.987364, 5.995305, 9.993148], [5.988222, 4.008776, 9.997212], [5.980628, 6.002617, 7.996343], [4.01709, 7.966154, 0.018563], [4.00084, 9.986646, 2.023795], [5.995187, 7.992984, 2.013818], [5.985361, 9.990668, 0.012894], [3.995087, 7.988158, 4.005349], [3.987364, 9.989876, 5.998577], [5.980628, 7.993071, 6.005889], [5.988222, 9.99394, 4.012048], [3.975697, 8.007548, 8.01082], [3.976831, 9.999456, 10.002728], [5.98794, 7.995881, 9.993148], [5.98794, 9.989876, 7.999153], [7.992764, 0.005384, 0.008656], [7.982986, 2.001204, 2.004475], [9.994277, 0.003194, 1.992239], [9.994277, 1.988968, 0.006466], [7.995581, 0.005737, 3.990936], [7.98238, 2.002193, 5.994671], [9.975859, 0.006894, 5.999641], [9.982041, 2.001204, 4.00353], [7.981536, 0.008398, 7.994845], [7.970778, 2.010343, 9.986459], [9.949949, 0.027583, 9.970053], [9.967543, 2.015702, 7.978029], [7.995581, 3.987664, 0.009009], [7.98238, 5.991399, 2.005465], [9.982041, 4.000259, 2.004475], [9.975859, 5.99637, 0.010165], [7.981617, 4.001627, 4.004899], [7.982609, 5.996518, 5.99979], [9.981052, 4.000864, 5.994671], [9.981052, 5.991399, 4.004136], [7.974921, 4.008323, 7.994274], [7.974469, 5.995023, 9.997212], [9.972902, 4.012466, 9.986459], [9.972699, 5.988058, 7.996256], [7.981536, 7.991573, 0.01167], [7.970778, 9.983187, 2.013614], [9.967543, 7.974758, 2.018974], [9.949949, 9.966781, 0.030855], [7.974921, 7.991002, 4.011595], [7.974469, 9.99394, 5.998294], [9.972699, 7.992984, 5.99133], [9.972902, 9.983187, 4.015738], [7.981168, 7.988158, 7.99143], [7.970767, 9.983498, 9.98677], [9.962722, 7.982405, 9.989918], [9.962722, 9.986646, 7.985677]]}}, {"cell": "clean Σ5(210) tilt boundary", "dft_version": "0.2.0", "k_mesh": [6, 6, 3], "energy_eV": -47550.19484533505, "stress_GPa": [[1.1474, -0.0081, -0.0305], [-0.0081, 1.0438, -0.0202], [-0.0305, -0.0202, -0.1638]], "total_site_moment_bohr_magnetons": 0.0, "start_made_by": "relaxation in the learned potential PET-OMat", "start_angstrom": {"symbols": ["Al", "Al", "Al", "Al", "Al", "Al", "Al", "Al", "Al", "Al", "Al", "Al", "Al", "Al", "Al", "Al", "Al", "Al", "Al", "Al", "Al", "Al", "Al", "Al", "Al", "Al", "Al", "Al", "Al", "Al", "Al", "Al", "Al", "Al", "Al", "Al", "Al", "Al", "Al", "Al", "Al", "Al", "Al", "Al", "Al", "Al", "Al", "Al", "Al", "Al", "Al", "Al", "Al", "Al", "Al", "Al", "Al", "Al", "Al", "Al", "Al", "Al", "Al", "Al", "Al", "Al", "Al", "Al", "Al", "Al", "Al", "Al", "Al", "Al", "Al", "Al", "Al", "Al", "Al", "Al", "Al", "Al", "Al", "Al", "Al", "Al", "Al", "Al"], "cell": [[7.9864, 0.0, 0.0], [0.0, 8.929067, 0.0], [1.963323, -0.967316, 20.647925]], "positions": [[3.969121, 7.983656, 16.327994], [3.970422, 5.319845, 17.03033], [1.972177, 7.093885, 17.963649], [1.97211, 4.444408, 18.904418], [3.968736, 6.201106, 19.753597], [9.958331, -0.945847, 20.659217], [2.005004, 1.803582, 0.916911], [4.00163, 3.560279, 1.76609], [4.001562, 0.910802, 2.706859], [2.003317, 2.684842, 3.640178], [2.004619, 0.021032, 4.342514], [1.979569, 6.159783, 15.052795], [3.98274, 8.010216, 13.777139], [1.985715, 0.882248, 13.066823], [1.986866, 7.1207, 12.142896], [3.984285, 0.014464, 11.191094], [7.97837, 6.23461, 10.335254], [1.989455, 7.990224, 9.479414], [3.986874, 0.883988, 8.527612], [3.988024, 7.122439, 7.603685], [1.990999, -0.005528, 6.893369], [3.99417, 1.844905, 5.617713], [5.965721, 3.519122, 16.327994], [5.967022, 0.855312, 17.03033], [3.968777, 2.629352, 17.963649], [3.96871, -0.020125, 18.904418], [5.965336, 1.736572, 19.753597], [3.968531, 3.518686, 20.659217], [4.001604, 6.268115, 0.916911], [5.99823, 8.024813, 1.76609], [5.998162, 5.375336, 2.706859], [3.999917, 7.149376, 3.640178], [4.001219, 4.485565, 4.342514], [3.976169, 1.695249, 15.052795], [5.97934, 3.545683, 13.777139], [3.982315, 5.346782, 13.066823], [3.983466, 2.656167, 12.142896], [5.980885, 4.478997, 11.191094], [1.98857, 1.770077, 10.335254], [3.986055, 3.52569, 9.479414], [5.983474, 5.348521, 8.527612], [5.984624, 2.657906, 7.603685], [3.987599, 4.459005, 6.893369], [5.99077, 6.309438, 5.617713], [7.962321, 7.983656, 16.327994], [7.963622, 5.319845, 17.03033], [5.965377, 7.093885, 17.963649], [5.96531, 4.444408, 18.904418], [7.961936, 6.201106, 19.753597], [5.965131, -0.945847, 20.659217], [5.998204, 1.803582, 0.916911], [7.99483, 3.560279, 1.76609], [7.994762, 0.910802, 2.706859], [5.996517, 2.684842, 3.640178], [5.997819, 0.021032, 4.342514], [5.972769, 6.159783, 15.052795], [7.97594, 8.010216, 13.777139], [5.978915, 0.882248, 13.066823], [5.980066, 7.1207, 12.142896], [7.977485, 0.014464, 11.191094], [3.98517, 6.23461, 10.335254], [5.982655, 7.990224, 9.479414], [7.980074, 0.883988, 8.527612], [7.981224, 7.122439, 7.603685], [5.984199, -0.005528, 6.893369], [7.98737, 1.844905, 5.617713], [1.972521, 3.519122, 16.327994], [1.973822, 0.855312, 17.03033], [7.961977, 2.629352, 17.963649], [7.96191, -0.020125, 18.904418], [1.972136, 1.736572, 19.753597], [7.961731, 3.518686, 20.659217], [7.994804, 6.268115, 0.916911], [2.00503, 8.024813, 1.76609], [2.004962, 5.375336, 2.706859], [7.993117, 7.149376, 3.640178], [7.994419, 4.485565, 4.342514], [7.969369, 1.695249, 15.052795], [1.98614, 3.545683, 13.777139], [7.975515, 5.346782, 13.066823], [7.976666, 2.656167, 12.142896], [1.987685, 4.478997, 11.191094], [5.98177, 1.770077, 10.335254], [7.979255, 3.52569, 9.479414], [1.990274, 5.348521, 8.527612], [1.991424, 2.657906, 7.603685], [7.980799, 4.459005, 6.893369], [1.99757, 6.309438, 5.617713]]}, "relaxed_by_dft_angstrom": {"symbols": ["Al", "Al", "Al", "Al", "Al", "Al", "Al", "Al", "Al", "Al", "Al", "Al", "Al", "Al", "Al", "Al", "Al", "Al", "Al", "Al", "Al", "Al", "Al", "Al", "Al", "Al", "Al", "Al", "Al", "Al", "Al", "Al", "Al", "Al", "Al", "Al", "Al", "Al", "Al", "Al", "Al", "Al", "Al", "Al", "Al", "Al", "Al", "Al", "Al", "Al", "Al", "Al", "Al", "Al", "Al", "Al", "Al", "Al", "Al", "Al", "Al", "Al", "Al", "Al", "Al", "Al", "Al", "Al", "Al", "Al", "Al", "Al", "Al", "Al", "Al", "Al", "Al", "Al", "Al", "Al", "Al", "Al", "Al", "Al", "Al", "Al", "Al", "Al"], "cell": [[7.9864, 0.0, 0.0], [0.0, 8.929067, 0.0], [1.963323, -0.967316, 20.647925]], "positions": [[3.97259, 7.97898, 16.325213], [3.972203, 5.308927, 17.015453], [1.974022, 7.07277, 17.953382], [1.972997, 4.421212, 18.898987], [3.969067, 6.188509, 19.753048], [9.958331, -0.945848, 20.659217], [2.004673, 1.816178, 0.91746], [4.000743, 3.583476, 1.771521], [3.999718, 0.931918, 2.717126], [2.001537, 2.695761, 3.655055], [2.00115, 0.025707, 4.345295], [1.978063, 6.17674, 15.056726], [3.980667, 8.007582, 13.782592], [1.9841, 0.87279, 13.089037], [1.985766, 7.104908, 12.143829], [3.983712, 0.001213, 11.19996], [7.97837, 6.234611, 10.335254], [1.990027, 8.003474, 9.470548], [3.987973, 0.89978, 8.526679], [3.98964, 7.131898, 7.581471], [1.993072, -0.002894, 6.887916], [3.995676, 1.827947, 5.613782], [5.96919, 3.514447, 16.325213], [5.968803, 0.844393, 17.015453], [3.970622, 2.608236, 17.953382], [3.969597, -0.043322, 18.898987], [5.965667, 1.723976, 19.753048], [3.968531, 3.518686, 20.659217], [4.001273, 6.280712, 0.91746], [5.997343, 8.04801, 1.771521], [5.996318, 5.396451, 2.717126], [3.998137, 7.160294, 3.655055], [3.99775, 4.490241, 4.345295], [3.974663, 1.712207, 15.056726], [5.977267, 3.543048, 13.782592], [3.9807, 5.337323, 13.089037], [3.982366, 2.640374, 12.143829], [5.980312, 4.465747, 11.19996], [1.98857, 1.770077, 10.335254], [3.986627, 3.538941, 9.470548], [5.984573, 5.364313, 8.526679], [5.98624, 2.667364, 7.581471], [3.989672, 4.461639, 6.887916], [5.992276, 6.292481, 5.613782], [7.96579, 7.97898, 16.325213], [7.965403, 5.308927, 17.015453], [5.967222, 7.07277, 17.953382], [5.966197, 4.421212, 18.898987], [7.962267, 6.188509, 19.753048], [5.965131, -0.945848, 20.659217], [5.997873, 1.816178, 0.91746], [7.993943, 3.583476, 1.771521], [7.992918, 0.931918, 2.717126], [5.994737, 2.695761, 3.655055], [5.99435, 0.025707, 4.345295], [5.971263, 6.17674, 15.056726], [7.973867, 8.007582, 13.782592], [5.9773, 0.87279, 13.089037], [5.978966, 7.104908, 12.143829], [7.976912, 0.001213, 11.19996], [3.98517, 6.234611, 10.335254], [5.983227, 8.003474, 9.470548], [7.981173, 0.89978, 8.526679], [7.98284, 7.131898, 7.581471], [5.986272, -0.002894, 6.887916], [7.988876, 1.827947, 5.613782], [1.97599, 3.514447, 16.325213], [1.975603, 0.844393, 17.015453], [7.963822, 2.608236, 17.953382], [7.962797, -0.043322, 18.898987], [1.972467, 1.723976, 19.753048], [7.961731, 3.518686, 20.659217], [7.994473, 6.280712, 0.91746], [2.004143, 8.04801, 1.771521], [2.003118, 5.396451, 2.717126], [7.991337, 7.160294, 3.655055], [7.99095, 4.490241, 4.345295], [7.967863, 1.712207, 15.056726], [1.984067, 3.543048, 13.782592], [7.9739, 5.337323, 13.089037], [7.975566, 2.640374, 12.143829], [1.987112, 4.465747, 11.19996], [5.98177, 1.770077, 10.335254], [7.979827, 3.538941, 9.470548], [1.991373, 5.364313, 8.526679], [1.99304, 2.667364, 7.581471], [7.982872, 4.461639, 6.887916], [1.999076, 6.292481, 5.613782]]}}, {"cell": "Σ5(210) tilt boundary with one S", "site": "in place of one Al, 1.4 Å from site 1, with like sites only 2.54 Å apart, 4 neighbours at 2.29–2.51 Å and the next at 3.30", "energy_from_the_grain_eV": -1.347, "k_mesh": [6, 6, 3], "energy_eV": -47916.33387529747, "stress_GPa": [[0.8069, -0.0038, -0.021], [-0.0038, 0.6168, 0.0709], [-0.021, 0.0709, -0.5372]], "total_site_moment_bohr_magnetons": 0.0, "start_made_by": "relaxation in the learned potential PET-OMat", "start_angstrom": {"symbols": ["Al", "Al", "Al", "Al", "Al", "Al", "Al", "Al", "Al", "Al", "Al", "Al", "S", "Al", "Al", "Al", "Al", "Al", "Al", "Al", "Al", "Al", "Al", "Al", "Al", "Al", "Al", "Al", "Al", "Al", "Al", "Al", "Al", "Al", "Al", "Al", "Al", "Al", "Al", "Al", "Al", "Al", "Al", "Al", "Al", "Al", "Al", "Al", "Al", "Al", "Al", "Al", "Al", "Al", "Al", "Al", "Al", "Al", "Al", "Al", "Al", "Al", "Al", "Al", "Al", "Al", "Al", "Al", "Al", "Al", "Al", "Al", "Al", "Al", "Al", "Al", "Al", "Al", "Al", "Al", "Al", "Al", "Al", "Al", "Al", "Al", "Al", "Al"], "cell": [[7.9864, 0.0, 0.0], [0.0, 8.929067, 0.0], [1.963323, -0.967316, 20.647925]], "positions": [[3.974414, 7.749893, 16.268881], [3.973933, 5.177576, 16.922448], [1.976822, 7.033466, 17.934899], [2.007958, 4.381032, 18.907535], [3.971196, 6.160001, 19.721867], [9.973104, -0.982428, 20.65062], [2.007231, 1.774015, 0.905173], [4.005267, 3.548597, 1.779655], [4.001321, 0.898215, 2.718606], [2.002297, 2.659555, 3.647927], [1.998976, -0.007158, 4.34288], [1.839276, 6.088696, 15.059992], [3.976336, 9.112948, 14.442725], [1.995962, 0.861312, 13.048759], [2.028221, 7.131783, 12.179037], [3.982109, 0.006787, 11.22437], [7.977593, 6.262815, 10.337448], [1.989893, 8.004431, 9.458082], [3.98596, 0.898016, 8.546758], [3.987785, 7.123008, 7.583715], [2.008185, -0.003193, 6.886262], [3.990691, 1.813273, 5.613703], [6.10836, 3.49143, 16.335529], [5.99604, 0.815128, 17.05898], [3.97313, 2.547685, 17.929637], [3.97245, -0.092866, 18.81743], [5.948416, 1.68248, 19.769704], [3.971273, 3.486447, 20.67242], [4.003413, 6.250195, 0.922709], [5.999301, 8.019699, 1.77894], [5.996805, 5.366175, 2.732758], [3.997165, 7.131753, 3.654173], [3.988915, 4.46148, 4.348572], [3.973423, 2.421777, 15.121487], [6.051572, 3.543795, 13.756904], [3.977455, 5.431121, 13.240598], [3.980166, 2.709029, 12.149113], [5.958884, 4.483323, 11.197996], [1.994599, 1.789727, 10.304368], [3.985911, 3.552558, 9.459113], [5.98086, 5.373171, 8.526464], [5.980643, 2.671049, 7.5636], [3.98807, 4.462594, 6.888238], [5.986417, 6.279367, 5.612575], [7.965574, 7.968276, 16.314405], [7.968056, 5.318788, 17.104245], [5.968696, 7.032899, 17.935405], [5.936687, 4.381538, 18.907428], [7.965024, 6.155955, 19.782843], [5.95536, -0.982587, 20.650596], [5.999586, 1.780059, 0.923829], [7.992859, 3.547704, 1.778476], [7.993612, 0.897601, 2.715965], [5.995067, 2.669855, 3.666796], [5.995985, 0.000562, 4.347778], [6.107663, 6.086354, 15.059816], [7.97073, 8.017073, 13.760366], [5.962661, 0.860678, 13.048531], [5.931662, 7.129943, 12.17886], [7.975438, 0.009715, 11.136362], [3.983403, 6.257662, 10.375665], [5.980679, 8.00276, 9.458784], [7.979621, 0.920933, 8.481888], [7.981542, 7.144741, 7.572404], [5.966613, -0.005351, 6.889125], [7.990223, 1.814841, 5.612254], [1.843564, 3.490611, 16.334608], [1.950862, 0.81395, 17.056517], [7.967082, 2.575154, 18.047323], [7.966278, -0.091724, 18.916807], [1.99638, 1.681864, 19.768052], [7.964194, 3.490539, 20.681505], [7.996368, 6.249935, 0.923519], [2.005884, 8.014162, 1.761754], [2.004086, 5.365363, 2.712312], [7.992718, 7.130075, 3.656581], [7.998953, 4.460397, 4.346598], [7.966343, 1.636642, 15.023287], [1.902442, 3.546985, 13.756553], [7.970436, 5.35019, 13.000309], [7.973263, 2.630766, 12.056916], [2.006395, 4.484535, 11.198513], [5.972782, 1.78895, 10.303656], [7.978936, 3.572278, 9.445803], [1.991947, 5.373996, 8.526169], [1.995981, 2.672643, 7.566359], [7.980197, 4.476948, 6.884663], [2.000858, 6.28126, 5.615149]]}, "relaxed_by_dft_angstrom": {"symbols": ["Al", "Al", "Al", "Al", "Al", "Al", "Al", "Al", "Al", "Al", "Al", "Al", "S", "Al", "Al", "Al", "Al", "Al", "Al", "Al", "Al", "Al", "Al", "Al", "Al", "Al", "Al", "Al", "Al", "Al", "Al", "Al", "Al", "Al", "Al", "Al", "Al", "Al", "Al", "Al", "Al", "Al", "Al", "Al", "Al", "Al", "Al", "Al", "Al", "Al", "Al", "Al", "Al", "Al", "Al", "Al", "Al", "Al", "Al", "Al", "Al", "Al", "Al", "Al", "Al", "Al", "Al", "Al", "Al", "Al", "Al", "Al", "Al", "Al", "Al", "Al", "Al", "Al", "Al", "Al", "Al", "Al", "Al", "Al", "Al", "Al", "Al", "Al"], "cell": [[7.9864, 0.0, 0.0], [0.0, 8.929067, 0.0], [1.963323, -0.967316, 20.647925]], "positions": [[3.973098, 7.737764, 16.222727], [3.974006, 5.176923, 16.949949], [1.987601, 7.031306, 17.936438], [1.997666, 4.381104, 18.918998], [3.96991, 6.157751, 19.732064], [9.971979, -0.986256, 20.654899], [2.007056, 1.767766, 0.916983], [4.003687, 3.543651, 1.786267], [4.00333, 0.897912, 2.715611], [2.002032, 2.665627, 3.650952], [2.002514, -0.000915, 4.336195], [1.835673, 6.070071, 15.06503], [3.979829, 9.22604, 14.476682], [2.012818, 0.856078, 13.029157], [2.028881, 7.132365, 12.157454], [3.981607, 0.004504, 11.192512], [7.977403, 6.259005, 10.337124], [1.988835, 7.996879, 9.452847], [3.985029, 0.888998, 8.530717], [3.987752, 7.116975, 7.572772], [1.997643, -0.005469, 6.879888], [3.99163, 1.820749, 5.604929], [6.12652, 3.486318, 16.344211], [6.018649, 0.814493, 17.099533], [3.971503, 2.562335, 17.941013], [3.971244, -0.093589, 18.818156], [5.946643, 1.680822, 19.783771], [3.9702, 3.482501, 20.679311], [4.000007, 6.242831, 0.929407], [5.998288, 8.016398, 1.776862], [5.997509, 5.367358, 2.732967], [3.99758, 7.134883, 3.651252], [3.993495, 4.463286, 4.34788], [3.976352, 2.519717, 15.131095], [6.067287, 3.547131, 13.748665], [3.97984, 5.43973, 13.216424], [3.981542, 2.746979, 12.13593], [5.969185, 4.494098, 11.184682], [1.994183, 1.784047, 10.30078], [3.985666, 3.543104, 9.457896], [5.983056, 5.363969, 8.514774], [5.980274, 2.661316, 7.573673], [3.987914, 4.456357, 6.886072], [5.985789, 6.283736, 5.606781], [7.963268, 7.955409, 16.311312], [7.96589, 5.316003, 17.120363], [5.956048, 7.032058, 17.937045], [5.944104, 4.381053, 18.917346], [7.963661, 6.154452, 19.786581], [5.954552, -0.987878, 20.652526], [5.997721, 1.773743, 0.920677], [7.992801, 3.542575, 1.78258], [7.992378, 0.899205, 2.714723], [5.996655, 2.672713, 3.662396], [5.998855, 0.004736, 4.342405], [6.114411, 6.068749, 15.065228], [7.975033, 8.021248, 13.753874], [5.949931, 0.856434, 13.029416], [5.935199, 7.133083, 12.157626], [7.976716, 0.00401, 11.140325], [3.982972, 6.248397, 10.339758], [5.979946, 7.996894, 9.455279], [7.978517, 0.904584, 8.487806], [7.979533, 7.135185, 7.585626], [5.975609, -0.004846, 6.882906], [7.98887, 1.822065, 5.607774], [1.822252, 3.485301, 16.344727], [1.925494, 0.811871, 17.098946], [7.965937, 2.574512, 18.072809], [7.96457, -0.105769, 18.92504], [1.995528, 1.679382, 19.784082], [7.962371, 3.487623, 20.690415], [7.997729, 6.244864, 0.930277], [2.00485, 8.009105, 1.761342], [2.004568, 5.363299, 2.717778], [7.995165, 7.135828, 3.651513], [7.999661, 4.468665, 4.34771], [7.968967, 1.627831, 15.030511], [1.891639, 3.548324, 13.74885], [7.973654, 5.352368, 12.995511], [7.975526, 2.61374, 12.056326], [1.995805, 4.493348, 11.183564], [5.97285, 1.784365, 10.302296], [7.977481, 3.554459, 9.451201], [1.987736, 5.363473, 8.51323], [1.992763, 2.661002, 7.573744], [7.979158, 4.467283, 6.884354], [2.00141, 6.287886, 5.608293]]}}, {"cell": "Σ5(210) tilt boundary with one S", "site": "interstitial, 5 neighbours at 2.39–2.49 Å and the next at 3.41", "energy_from_the_grain_eV": -1.067, "k_mesh": [6, 6, 3], "energy_eV": -48456.41153311375, "stress_GPa": [[0.1215, -0.1881, -0.0251], [-0.1881, -0.0122, -0.0695], [-0.0251, -0.0695, -1.3017]], "total_site_moment_bohr_magnetons": 0.0, "start_made_by": "relaxation in the learned potential PET-OMat", "start_angstrom": {"symbols": ["Al", "Al", "Al", "Al", "Al", "Al", "Al", "Al", "Al", "Al", "Al", "Al", "Al", "Al", "Al", "Al", "Al", "Al", "Al", "Al", "Al", "Al", "Al", "Al", "Al", "Al", "Al", "Al", "Al", "Al", "Al", "Al", "Al", "Al", "Al", "Al", "Al", "Al", "Al", "Al", "Al", "Al", "Al", "Al", "Al", "Al", "Al", "Al", "Al", "Al", "Al", "Al", "Al", "Al", "Al", "Al", "Al", "Al", "Al", "Al", "Al", "Al", "Al", "Al", "Al", "Al", "Al", "Al", "Al", "Al", "Al", "Al", "Al", "Al", "Al", "Al", "Al", "Al", "Al", "Al", "Al", "Al", "Al", "Al", "Al", "Al", "Al", "Al", "S"], "cell": [[7.9864, 0.0, 0.0], [0.0, 8.929067, 0.0], [1.963323, -0.967316, 20.647925]], "positions": [[3.954386, 8.000217, 16.327134], [3.956801, 5.325945, 16.994027], [1.955947, 7.093978, 17.938662], [1.953292, 4.446077, 18.877655], [3.948926, 6.213206, 19.719618], [9.932735, -0.924925, 20.628382], [2.006422, 1.844528, 0.869578], [4.013746, 3.594796, 1.743663], [4.002176, 0.931982, 2.722183], [2.00249, 2.628634, 3.575673], [1.976837, 0.014982, 4.342516], [1.96029, 6.206135, 15.07466], [3.976677, 8.040146, 13.795866], [1.97111, 0.88886, 13.132403], [1.969388, 7.131674, 12.19432], [3.98893, 0.019946, 11.216663], [7.944778, 6.260159, 10.409003], [1.97489, 8.036913, 9.542739], [4.001761, 0.899628, 8.538055], [3.928465, 7.12786, 7.663301], [1.979595, -0.006702, 6.907749], [3.965374, 1.813481, 5.621994], [5.959299, 3.538875, 16.322271], [5.952945, 0.866436, 17.00596], [3.955805, 2.624069, 17.923873], [3.955195, -0.02283, 18.879647], [5.954124, 1.740514, 19.731255], [3.948278, 3.526829, 20.588604], [4.001308, 6.29599, 0.855696], [5.967474, 8.066611, 1.820033], [5.972032, 5.424826, 2.732764], [3.932723, 7.153609, 3.587466], [3.763416, 4.470531, 4.313428], [3.96099, 1.739978, 15.064932], [5.964968, 3.567081, 13.792929], [3.967977, 5.362051, 13.12779], [3.975868, 2.654586, 12.173942], [5.972602, 4.483202, 11.23499], [1.995017, 1.793324, 10.405995], [4.003395, 3.548296, 9.509089], [5.972187, 5.395886, 8.532619], [5.995207, 2.825603, 7.571978], [3.764303, 4.440064, 6.927894], [5.993102, 4.991591, 5.626922], [7.945494, 8.00752, 16.335584], [7.944915, 5.335882, 17.011215], [5.948102, 7.096798, 17.944783], [5.949806, 4.443866, 18.875628], [7.943246, 6.220075, 19.739863], [5.959998, -0.925148, 20.651367], [5.983937, 1.824067, 0.913525], [7.963049, 3.618929, 1.739089], [8.013469, 0.967852, 2.646043], [5.993987, 2.841076, 3.670719], [6.07124, 0.257525, 4.307728], [5.956389, 6.211578, 15.06704], [7.950334, 8.032868, 13.805886], [5.965665, 0.896696, 13.104864], [5.967294, 7.132664, 12.160215], [7.955425, 0.019484, 11.241469], [3.987063, 6.245361, 10.41324], [5.965509, 8.023268, 9.429102], [8.016987, 0.93952, 8.613935], [8.011105, 7.143387, 7.688816], [6.079929, 0.248267, 6.945788], [8.040903, 1.816847, 5.622161], [1.947916, 3.537198, 16.337803], [1.957161, 0.864166, 17.007092], [7.943713, 2.627826, 17.950666], [7.944876, -0.019831, 18.89466], [1.956594, 1.742221, 19.729886], [7.945455, 3.53514, 20.632021], [7.943195, 6.309621, 0.861743], [1.981067, 8.081574, 1.714806], [1.991085, 5.421497, 2.53406], [8.006028, 7.170129, 3.560266], [8.200502, 4.497222, 4.313993], [7.951523, 1.738695, 15.067806], [1.977869, 3.560341, 13.813153], [7.961322, 5.358708, 13.134598], [7.968633, 2.658715, 12.17861], [1.97302, 4.475604, 11.278172], [5.978887, 1.783187, 10.350604], [7.962286, 3.576353, 9.512591], [1.990051, 5.393636, 8.714193], [2.002927, 2.603624, 7.68011], [8.207906, 4.470298, 6.925884], [1.909218, 6.377111, 5.618547], [5.361474, 7.305942, 5.642334]]}, "relaxed_by_dft_angstrom": {"symbols": ["Al", "Al", "Al", "Al", "Al", "Al", "Al", "Al", "Al", "Al", "Al", "Al", "Al", "Al", "Al", "Al", "Al", "Al", "Al", "Al", "Al", "Al", "Al", "Al", "Al", "Al", "Al", "Al", "Al", "Al", "Al", "Al", "Al", "Al", "Al", "Al", "Al", "Al", "Al", "Al", "Al", "Al", "Al", "Al", "Al", "Al", "Al", "Al", "Al", "Al", "Al", "Al", "Al", "Al", "Al", "Al", "Al", "Al", "Al", "Al", "Al", "Al", "Al", "Al", "Al", "Al", "Al", "Al", "Al", "Al", "Al", "Al", "Al", "Al", "Al", "Al", "Al", "Al", "Al", "Al", "Al", "Al", "Al", "Al", "Al", "Al", "Al", "Al", "S"], "cell": [[7.9864, 0.0, 0.0], [0.0, 8.929067, 0.0], [1.963323, -0.967316, 20.647925]], "positions": [[3.955793, 7.996745, 16.329157], [3.963505, 5.323935, 16.996528], [1.96067, 7.092377, 17.936334], [1.95676, 4.451151, 18.876003], [3.95284, 6.218961, 19.72115], [9.940572, -0.923623, 20.624969], [2.004374, 1.839033, 0.866297], [4.000073, 3.587566, 1.734927], [4.003457, 0.92714, 2.711848], [1.989897, 2.637851, 3.56152], [1.976734, 0.029122, 4.34141], [1.966405, 6.195927, 15.069426], [3.981299, 8.044874, 13.799704], [1.97712, 0.894286, 13.122893], [1.978502, 7.137422, 12.192256], [3.991977, 0.026643, 11.222734], [7.949434, 6.263286, 10.415887], [1.973974, 8.039029, 9.546665], [4.001212, 0.900456, 8.542177], [3.916716, 7.129637, 7.689708], [1.969609, 0.001974, 6.909106], [3.972713, 1.860011, 5.620685], [5.961538, 3.527283, 16.324034], [5.9558, 0.859504, 17.004299], [3.961046, 2.62515, 17.930385], [3.957108, -0.019597, 18.879074], [5.956021, 1.749225, 19.72171], [3.951144, 3.530447, 20.599993], [3.997708, 6.293248, 0.856066], [5.975129, 8.057944, 1.792231], [5.975016, 5.397122, 2.712588], [3.923328, 7.156408, 3.566386], [3.763843, 4.461402, 4.310915], [3.96611, 1.738818, 15.064072], [5.971617, 3.565708, 13.795576], [3.97677, 5.36808, 13.132339], [3.982136, 2.664503, 12.186384], [5.973747, 4.495432, 11.239527], [1.993541, 1.797634, 10.406549], [3.993209, 3.548524, 9.522253], [5.97196, 5.372734, 8.548354], [5.990701, 2.79924, 7.608909], [3.763638, 4.43551, 6.936772], [5.976167, 5.002736, 5.627279], [7.950091, 8.00393, 16.330152], [7.949847, 5.332381, 17.001114], [5.951396, 7.096042, 17.941891], [5.95186, 4.451338, 18.874043], [7.948925, 6.22119, 19.72772], [5.959332, -0.924176, 20.643979], [5.985775, 1.82671, 0.900907], [7.971513, 3.613966, 1.72724], [8.007626, 0.964961, 2.639143], [5.99161, 2.818298, 3.640082], [6.076684, 0.235751, 4.305231], [5.96327, 6.19873, 15.072202], [7.964307, 8.02894, 13.801091], [5.973319, 0.899215, 13.096926], [5.972956, 7.13201, 12.181108], [7.963269, 0.027942, 11.242538], [3.98735, 6.251552, 10.41497], [5.971758, 8.022022, 9.464143], [8.006229, 0.936979, 8.613625], [8.008361, 7.142038, 7.717554], [6.079864, 0.221669, 6.944686], [8.007151, 1.851622, 5.624063], [1.957587, 3.531729, 16.337357], [1.959792, 0.863026, 17.010447], [7.950609, 2.630089, 17.945549], [7.948069, -0.014949, 18.891425], [1.960446, 1.746061, 19.724112], [7.947088, 3.541182, 20.627162], [7.951377, 6.30546, 0.857762], [1.982485, 8.07789, 1.712063], [1.989824, 5.421675, 2.551736], [8.013922, 7.170462, 3.53757], [8.177754, 4.500517, 4.308841], [7.957691, 1.728446, 15.065277], [1.984517, 3.557292, 13.813219], [7.973728, 5.359888, 13.13291], [7.973553, 2.666084, 12.181998], [1.978883, 4.486715, 11.272016], [5.979456, 1.788669, 10.364164], [7.967925, 3.576796, 9.527117], [1.983305, 5.393145, 8.696448], [1.98886, 2.609368, 7.694468], [8.178029, 4.472255, 6.93351], [1.889104, 6.381743, 5.627571], [5.312375, 7.294486, 5.633371]]}}, {"cell": "Σ5(210) tilt boundary with one S", "site": "in place of one Al, 1.0 Å from site 2, 4 neighbours at 2.38–2.51 Å and the next at 3.26", "energy_from_the_grain_eV": -0.961, "k_mesh": [6, 6, 3], "energy_eV": -47915.93954004426, "stress_GPa": [[0.7461, -0.1147, -0.0413], [-0.1147, 0.4104, -0.0528], [-0.0413, -0.0528, -0.73]], "total_site_moment_bohr_magnetons": 0.0, "start_made_by": "relaxation in the learned potential PET-OMat", "start_angstrom": {"symbols": ["Al", "Al", "Al", "Al", "Al", "Al", "Al", "Al", "Al", "Al", "Al", "Al", "Al", "Al", "Al", "Al", "Al", "Al", "Al", "Al", "Al", "Al", "Al", "Al", "Al", "Al", "Al", "Al", "Al", "Al", "Al", "Al", "Al", "Al", "Al", "Al", "Al", "Al", "Al", "Al", "Al", "Al", "Al", "S", "Al", "Al", "Al", "Al", "Al", "Al", "Al", "Al", "Al", "Al", "Al", "Al", "Al", "Al", "Al", "Al", "Al", "Al", "Al", "Al", "Al", "Al", "Al", "Al", "Al", "Al", "Al", "Al", "Al", "Al", "Al", "Al", "Al", "Al", "Al", "Al", "Al", "Al", "Al", "Al", "Al", "Al", "Al", "Al"], "cell": [[7.9864, 0.0, 0.0], [0.0, 8.929067, 0.0], [1.963323, -0.967316, 20.647925]], "positions": [[3.970336, 7.964449, 16.330446], [3.972244, 5.292664, 17.011324], [1.971777, 7.059627, 17.952403], [1.968857, 4.408689, 18.88824], [3.967753, 6.180358, 19.74042], [9.951832, -0.957595, 20.653375], [2.015675, 1.805955, 0.905642], [3.999812, 3.561548, 1.757412], [3.997096, 0.902462, 2.732583], [2.005694, 2.653002, 3.648737], [1.996945, -0.016274, 4.34867], [1.980028, 6.170732, 15.070717], [3.990439, 8.004946, 13.791015], [1.989849, 0.864581, 13.105762], [1.988852, 7.104677, 12.169975], [4.002966, -0.008831, 11.20355], [7.978308, 6.227795, 10.382553], [1.998851, 7.991646, 9.505039], [3.990007, 0.87976, 8.529394], [3.995175, 7.105739, 7.570285], [1.99805, -0.038147, 6.898155], [3.995679, 1.814776, 5.621555], [5.970148, 3.503267, 16.326367], [5.96762, 0.831233, 17.01494], [3.970875, 2.59284, 17.945261], [3.971601, -0.055887, 18.8963], [5.970229, 1.70659, 19.748508], [3.967637, 3.502143, 20.625015], [4.003068, 6.264652, 0.897244], [5.985355, 8.034088, 1.821948], [5.994386, 5.388625, 2.716297], [4.000161, 7.124238, 3.679549], [3.937293, 4.443653, 4.33696], [3.975588, 1.702104, 15.063374], [5.980064, 3.534932, 13.789256], [3.986803, 5.333943, 13.100326], [3.992118, 2.625423, 12.156368], [5.988078, 4.453224, 11.213779], [2.003023, 1.763206, 10.360915], [3.990311, 3.523168, 9.496069], [5.992372, 5.366609, 8.540072], [6.004091, 2.762519, 7.610715], [3.937217, 4.421267, 6.910001], [5.603347, 7.15555, 5.633438], [7.961503, 7.967751, 16.33473], [7.962892, 5.297489, 17.018677], [5.965741, 7.0609, 17.955899], [5.968642, 4.409688, 18.895153], [7.960872, 6.181398, 19.758782], [5.976361, -0.959161, 20.666983], [6.000043, 1.794732, 0.930332], [8.008244, 3.579764, 1.752861], [8.025314, 0.928953, 2.688425], [6.005987, 2.778475, 3.639383], [6.04015, 0.188718, 4.317357], [5.970284, 6.17388, 15.064262], [7.973459, 8.002602, 13.795909], [5.982656, 0.864252, 13.095116], [5.984647, 7.102787, 12.146415], [7.973958, -0.007712, 11.215007], [3.993488, 6.221874, 10.367532], [5.97958, 7.999093, 9.427216], [8.023439, 0.905306, 8.566312], [8.008956, 7.116627, 7.665972], [6.037311, 0.180694, 6.934786], [7.997945, 1.799511, 5.621071], [1.96974, 3.500184, 16.331048], [1.974517, 0.829435, 17.016059], [7.96086, 2.593855, 17.954653], [7.961811, -0.055915, 18.902685], [1.971255, 1.708872, 19.74662], [7.961355, 3.502232, 20.654978], [7.984972, 6.269713, 0.882537], [2.006737, 8.031749, 1.75012], [2.01698, 5.371117, 2.656919], [8.00834, 7.137996, 3.580182], [8.04778, 4.475878, 4.332566], [7.969193, 1.702472, 15.064374], [1.994198, 3.535136, 13.795865], [7.976057, 5.330132, 13.116077], [7.982265, 2.629734, 12.162234], [1.991981, 4.456357, 11.241822], [5.99204, 1.758146, 10.334041], [8.002574, 3.541372, 9.500542], [2.013663, 5.345789, 8.596486], [2.004045, 2.63165, 7.597894], [8.050216, 4.452288, 6.91278], [1.900742, 6.289535, 5.618733]]}, "relaxed_by_dft_angstrom": {"symbols": ["Al", "Al", "Al", "Al", "Al", "Al", "Al", "Al", "Al", "Al", "Al", "Al", "Al", "Al", "Al", "Al", "Al", "Al", "Al", "Al", "Al", "Al", "Al", "Al", "Al", "Al", "Al", "Al", "Al", "Al", "Al", "Al", "Al", "Al", "Al", "Al", "Al", "Al", "Al", "Al", "Al", "Al", "Al", "S", "Al", "Al", "Al", "Al", "Al", "Al", "Al", "Al", "Al", "Al", "Al", "Al", "Al", "Al", "Al", "Al", "Al", "Al", "Al", "Al", "Al", "Al", "Al", "Al", "Al", "Al", "Al", "Al", "Al", "Al", "Al", "Al", "Al", "Al", "Al", "Al", "Al", "Al", "Al", "Al", "Al", "Al", "Al", "Al"], "cell": [[7.9864, 0.0, 0.0], [0.0, 8.929067, 0.0], [1.963323, -0.967316, 20.647925]], "positions": [[3.973524, 7.962999, 16.333937], [3.978139, 5.291556, 17.009827], [1.976748, 7.059425, 17.94795], [1.972698, 4.410886, 18.887805], [3.970508, 6.185209, 19.738414], [9.959243, -0.957074, 20.648645], [2.01552, 1.802142, 0.906157], [3.996422, 3.553128, 1.751728], [4.00108, 0.900717, 2.725523], [1.998492, 2.666499, 3.645962], [1.991042, -0.003063, 4.347118], [1.983857, 6.160843, 15.066132], [3.997634, 8.009858, 13.796698], [1.993235, 0.869681, 13.101676], [1.995856, 7.109499, 12.175596], [4.003325, -0.002965, 11.209138], [7.982866, 6.227372, 10.397934], [1.997534, 7.991762, 9.515138], [3.994153, 0.872625, 8.52647], [3.97328, 7.104152, 7.60839], [1.979442, -0.035286, 6.8976], [4.003242, 1.86421, 5.619767], [5.974189, 3.492173, 16.327407], [5.972347, 0.825045, 17.014649], [3.976399, 2.592979, 17.948697], [3.972482, -0.05239, 18.897048], [5.971158, 1.714291, 19.744102], [3.969414, 3.500219, 20.629826], [4.001097, 6.261931, 0.886261], [5.990775, 8.03242, 1.79348], [5.995144, 5.37418, 2.687331], [3.980931, 7.130907, 3.635317], [3.952082, 4.449492, 4.332508], [3.982683, 1.697813, 15.063134], [5.986053, 3.533824, 13.792965], [3.993005, 5.339503, 13.104187], [3.99613, 2.634233, 12.164416], [5.988078, 4.459254, 11.217964], [2.003777, 1.763509, 10.363046], [3.988428, 3.516132, 9.503176], [5.988658, 5.348553, 8.565765], [5.999696, 2.73593, 7.639263], [3.941094, 4.424597, 6.914627], [5.497843, 7.176398, 5.63222], [7.966122, 7.964156, 16.330069], [7.96685, 5.295268, 17.014666], [5.969352, 7.06168, 17.952488], [5.969451, 4.415027, 18.891592], [7.96663, 6.181971, 19.74635], [5.974687, -0.956911, 20.659392], [6.002966, 1.796636, 0.91578], [8.008663, 3.575122, 1.744187], [8.021689, 0.931498, 2.676657], [6.004506, 2.75732, 3.614374], [6.050921, 0.170032, 4.315417], [5.978349, 6.163305, 15.069141], [7.981083, 7.998623, 13.793586], [5.989309, 0.865172, 13.093006], [5.988756, 7.101627, 12.160863], [7.983061, -0.002357, 11.218214], [3.991709, 6.224154, 10.379229], [5.98351, 7.99753, 9.460921], [8.017271, 0.902615, 8.575679], [8.013748, 7.106846, 7.708153], [6.049601, 0.159384, 6.933073], [7.979431, 1.822273, 5.62169], [1.976768, 3.495192, 16.333614], [1.977908, 0.82744, 17.01807], [7.96597, 2.593034, 17.95069], [7.965684, -0.053165, 18.897708], [1.976, 1.711329, 19.74457], [7.963238, 3.504523, 20.649778], [7.990172, 6.266516, 0.871374], [2.006606, 8.029956, 1.742525], [2.016792, 5.366573, 2.656233], [8.023143, 7.136752, 3.543004], [8.025481, 4.485158, 4.332487], [7.972646, 1.690998, 15.063482], [1.99865, 3.531948, 13.800279], [7.986013, 5.330695, 13.112174], [7.987271, 2.63592, 12.163171], [1.9957, 4.458563, 11.243501], [5.993235, 1.760745, 10.348794], [8.001578, 3.539168, 9.510598], [2.007225, 5.338974, 8.598009], [1.993035, 2.636721, 7.603466], [8.02568, 4.456699, 6.911186], [1.89464, 6.305415, 5.623114]]}}, {"cell": "clean Σ9(221) tilt boundary", "dft_version": "0.2.0", "k_mesh": [6, 6, 2], "energy_eV": -51873.95274300951, "stress_GPa": [[0.6653, -0.0, -0.0], [-0.0, 0.4298, -0.0756], [-0.0, -0.0756, -0.1205]], "total_site_moment_bohr_magnetons": 0.0, "start_made_by": "relaxation in the learned potential PET-OMat", "start_angstrom": {"symbols": ["Al", "Al", "Al", "Al", "Al", "Al", "Al", "Al", "Al", "Al", "Al", "Al", "Al", "Al", "Al", "Al", "Al", "Al", "Al", "Al", "Al", "Al", "Al", "Al", "Al", "Al", "Al", "Al", "Al", "Al", "Al", "Al", "Al", "Al", "Al", "Al", "Al", "Al", "Al", "Al", "Al", "Al", "Al", "Al", "Al", "Al", "Al", "Al", "Al", "Al", "Al", "Al", "Al", "Al", "Al", "Al", "Al", "Al", "Al", "Al", "Al", "Al", "Al", "Al", "Al", "Al", "Al", "Al", "Al", "Al", "Al", "Al", "Al", "Al", "Al", "Al", "Al", "Al", "Al", "Al", "Al", "Al", "Al", "Al", "Al", "Al", "Al", "Al", "Al", "Al", "Al", "Al", "Al", "Al", "Al", "Al"], "cell": [[8.470856, 0.0, 0.0], [0.0, 8.470856, 0.0], [-0.0, -1.976533, 22.169873]], "positions": [[0.696981, 6.234235, 17.330133], [2.10879, 0.186205, 16.924385], [0.696981, 1.96728, 18.621892], [2.10879, 4.391044, 18.980704], [0.696981, -1.683618, 19.920353], [2.10879, 0.587889, 20.543976], [0.696981, 2.988031, 21.191383], [2.10879, 5.304702, 21.759375], [0.696981, 1.185464, 0.437215], [2.10879, 3.502134, 1.005208], [0.696981, 5.902277, 1.652615], [2.10879, 8.173784, 2.276238], [0.696981, 2.099122, 3.215887], [2.10879, 4.522885, 3.574698], [0.696981, 6.30396, 5.272205], [2.10879, 0.255931, 4.866457], [0.696981, 2.575184, 16.034259], [2.10879, 4.859469, 15.412936], [0.696981, -1.197228, 14.764753], [2.10879, 1.113983, 14.130154], [0.696981, 3.473735, 13.374828], [2.10879, 5.840253, 12.779496], [0.696981, -0.286709, 12.099228], [2.10879, 2.048191, 11.437266], [0.696981, 4.441974, 10.759324], [2.10879, 6.776875, 10.097363], [0.696981, 0.649913, 9.417095], [2.10879, 3.016431, 8.821762], [0.696981, 5.376183, 8.066436], [2.10879, 7.687393, 7.431838], [0.696981, 1.630697, 6.783655], [2.10879, 3.914982, 6.162332], [3.5206, 6.234235, 17.330133], [4.932409, 0.186205, 16.924385], [3.5206, 1.96728, 18.621892], [4.932409, 4.391044, 18.980704], [3.5206, -1.683618, 19.920353], [4.932409, 0.587889, 20.543976], [3.5206, 2.988031, 21.191383], [4.932409, 5.304702, 21.759375], [3.5206, 1.185464, 0.437215], [4.932409, 3.502134, 1.005208], [3.5206, 5.902277, 1.652615], [4.932409, 8.173784, 2.276238], [3.5206, 2.099122, 3.215887], [4.932409, 4.522885, 3.574698], [3.5206, 6.30396, 5.272205], [4.932409, 0.255931, 4.866457], [3.5206, 2.575184, 16.034259], [4.932409, 4.859469, 15.412936], [3.5206, -1.197228, 14.764753], [4.932409, 1.113983, 14.130154], [3.5206, 3.473735, 13.374828], [4.932409, 5.840253, 12.779496], [3.5206, -0.286709, 12.099228], [4.932409, 2.048191, 11.437266], [3.5206, 4.441974, 10.759324], [4.932409, 6.776875, 10.097363], [3.5206, 0.649913, 9.417095], [4.932409, 3.016431, 8.821762], [3.5206, 5.376183, 8.066436], [4.932409, 7.687393, 7.431838], [3.5206, 1.630697, 6.783655], [4.932409, 3.914982, 6.162332], [6.344218, 6.234235, 17.330133], [7.756028, 0.186205, 16.924385], [6.344218, 1.96728, 18.621892], [7.756028, 4.391044, 18.980704], [6.344218, -1.683618, 19.920353], [7.756028, 0.587889, 20.543976], [6.344218, 2.988031, 21.191383], [7.756028, 5.304702, 21.759375], [6.344218, 1.185464, 0.437215], [7.756028, 3.502134, 1.005208], [6.344218, 5.902277, 1.652615], [7.756028, 8.173784, 2.276238], [6.344218, 2.099122, 3.215887], [7.756028, 4.522885, 3.574698], [6.344218, 6.30396, 5.272205], [7.756028, 0.255931, 4.866457], [6.344218, 2.575184, 16.034259], [7.756028, 4.859469, 15.412936], [6.344218, -1.197228, 14.764753], [7.756028, 1.113983, 14.130154], [6.344218, 3.473735, 13.374828], [7.756028, 5.840253, 12.779496], [6.344218, -0.286709, 12.099228], [7.756028, 2.048191, 11.437266], [6.344218, 4.441974, 10.759324], [7.756028, 6.776875, 10.097363], [6.344218, 0.649913, 9.417095], [7.756028, 3.016431, 8.821762], [6.344218, 5.376183, 8.066436], [7.756028, 7.687393, 7.431838], [6.344218, 1.630697, 6.783655], [7.756028, 3.914982, 6.162332]]}, "relaxed_by_dft_angstrom": {"symbols": ["Al", "Al", "Al", "Al", "Al", "Al", "Al", "Al", "Al", "Al", "Al", "Al", "Al", "Al", "Al", "Al", "Al", "Al", "Al", "Al", "Al", "Al", "Al", "Al", "Al", "Al", "Al", "Al", "Al", "Al", "Al", "Al", "Al", "Al", "Al", "Al", "Al", "Al", "Al", "Al", "Al", "Al", "Al", "Al", "Al", "Al", "Al", "Al", "Al", "Al", "Al", "Al", "Al", "Al", "Al", "Al", "Al", "Al", "Al", "Al", "Al", "Al", "Al", "Al", "Al", "Al", "Al", "Al", "Al", "Al", "Al", "Al", "Al", "Al", "Al", "Al", "Al", "Al", "Al", "Al", "Al", "Al", "Al", "Al", "Al", "Al", "Al", "Al", "Al", "Al", "Al", "Al", "Al", "Al", "Al", "Al"], "cell": [[8.470856, 0.0, 0.0], [0.0, 8.470856, 0.0], [0.0, -1.976533, 22.169873]], "positions": [[0.696981, 6.229001, 17.336479], [2.10879, 0.177222, 16.872557], [0.696981, 1.940327, 18.605692], [2.10879, 4.371226, 19.00581], [0.696981, -1.684727, 19.921226], [2.10879, 0.599334, 20.554629], [0.696981, 2.985345, 21.175423], [2.10879, 5.308832, 21.767718], [0.696981, 1.181334, 0.428872], [2.10879, 3.50482, 1.021167], [0.696981, 5.890831, 1.641961], [2.10879, 8.174893, 2.275364], [0.696981, 2.118939, 3.190781], [2.10879, 4.549839, 3.590899], [0.696981, 6.312944, 5.324033], [2.10879, 0.261165, 4.860111], [0.696981, 2.576846, 16.02574], [2.10879, 4.871409, 15.406802], [0.696981, -1.206397, 14.759712], [2.10879, 1.113511, 14.11714], [0.696981, 3.477314, 13.383515], [2.10879, 5.834682, 12.773413], [0.696981, -0.284554, 12.097152], [2.10879, 2.055143, 11.438552], [0.696981, 4.435023, 10.758039], [2.10879, 6.774719, 10.099438], [0.696981, 0.655483, 9.423177], [2.10879, 3.012851, 8.813076], [0.696981, 5.376655, 8.079451], [2.10879, 7.696562, 7.436878], [0.696981, 1.618757, 6.789789], [2.10879, 3.913319, 6.170851], [3.5206, 6.229001, 17.336479], [4.932409, 0.177222, 16.872557], [3.5206, 1.940327, 18.605692], [4.932409, 4.371226, 19.00581], [3.5206, -1.684727, 19.921226], [4.932409, 0.599334, 20.554629], [3.5206, 2.985345, 21.175423], [4.932409, 5.308832, 21.767718], [3.5206, 1.181334, 0.428872], [4.932409, 3.50482, 1.021167], [3.5206, 5.890831, 1.641961], [4.932409, 8.174893, 2.275364], [3.5206, 2.118939, 3.190781], [4.932409, 4.549839, 3.590899], [3.5206, 6.312944, 5.324033], [4.932409, 0.261165, 4.860111], [3.5206, 2.576846, 16.02574], [4.932409, 4.871409, 15.406802], [3.5206, -1.206397, 14.759712], [4.932409, 1.113511, 14.11714], [3.5206, 3.477314, 13.383515], [4.932409, 5.834682, 12.773413], [3.5206, -0.284554, 12.097152], [4.932409, 2.055143, 11.438552], [3.5206, 4.435023, 10.758039], [4.932409, 6.774719, 10.099438], [3.5206, 0.655483, 9.423177], [4.932409, 3.012851, 8.813076], [3.5206, 5.376655, 8.079451], [4.932409, 7.696562, 7.436878], [3.5206, 1.618757, 6.789789], [4.932409, 3.913319, 6.170851], [6.344218, 6.229001, 17.336479], [7.756028, 0.177222, 16.872557], [6.344218, 1.940327, 18.605692], [7.756028, 4.371226, 19.00581], [6.344218, -1.684727, 19.921226], [7.756028, 0.599334, 20.554629], [6.344218, 2.985345, 21.175423], [7.756028, 5.308832, 21.767718], [6.344218, 1.181334, 0.428872], [7.756028, 3.50482, 1.021167], [6.344218, 5.890831, 1.641961], [7.756028, 8.174893, 2.275364], [6.344218, 2.118939, 3.190781], [7.756028, 4.549839, 3.590899], [6.344218, 6.312944, 5.324033], [7.756028, 0.261165, 4.860111], [6.344218, 2.576846, 16.02574], [7.756028, 4.871409, 15.406802], [6.344218, -1.206397, 14.759712], [7.756028, 1.113511, 14.11714], [6.344218, 3.477314, 13.383515], [7.756028, 5.834682, 12.773413], [6.344218, -0.284554, 12.097152], [7.756028, 2.055143, 11.438552], [6.344218, 4.435023, 10.758039], [7.756028, 6.774719, 10.099438], [6.344218, 0.655483, 9.423177], [7.756028, 3.012851, 8.813076], [6.344218, 5.376655, 8.079451], [7.756028, 7.696562, 7.436878], [6.344218, 1.618757, 6.789789], [7.756028, 3.913319, 6.170851]]}}, {"cell": "Σ9(221) tilt boundary with one S", "site": "interstitial, with the grains slid, 4 neighbours at 2.34–2.47 Å and the next at 3.03", "energy_from_the_grain_eV": -1.268, "k_mesh": [6, 6, 2], "energy_eV": -52780.31927076518, "stress_GPa": [[-0.1213, -0.0, -0.0], [-0.0, -0.741, -0.0186], [-0.0, -0.0186, -1.6494]], "total_site_moment_bohr_magnetons": 0.0, "start_made_by": "relaxation in the learned potential PET-OMat", "start_angstrom": {"symbols": ["Al", "Al", "Al", "Al", "Al", "Al", "Al", "Al", "Al", "Al", "Al", "Al", "Al", "Al", "Al", "Al", "Al", "Al", "Al", "Al", "Al", "Al", "Al", "Al", "Al", "Al", "Al", "Al", "Al", "Al", "Al", "Al", "Al", "Al", "Al", "Al", "Al", "Al", "Al", "Al", "Al", "Al", "Al", "Al", "Al", "Al", "Al", "Al", "Al", "Al", "Al", "Al", "Al", "Al", "Al", "Al", "Al", "Al", "Al", "Al", "Al", "Al", "Al", "Al", "Al", "Al", "Al", "Al", "Al", "Al", "Al", "Al", "Al", "Al", "Al", "Al", "Al", "Al", "Al", "Al", "Al", "Al", "Al", "Al", "Al", "Al", "Al", "Al", "Al", "Al", "Al", "Al", "Al", "Al", "Al", "Al", "S"], "cell": [[8.470856, 0.0, 0.0], [0.0, 8.470856, 0.0], [0.0, -1.976533, 22.169873]], "positions": [[0.696685, 7.001058, 17.545932], [2.109262, 0.852378, 16.876841], [0.697734, 2.301391, 18.815119], [2.109262, 4.574321, 18.217049], [0.698789, -2.516618, 20.089258], [2.109262, -0.09186, 19.658082], [0.690843, 1.586992, 21.344634], [2.109262, 4.061397, 21.668123], [0.692691, 0.018363, 0.465905], [2.109262, 2.268398, 1.155189], [0.695669, 4.672418, 1.643836], [2.109262, 7.01883, 2.273679], [0.689561, 0.900838, 3.170117], [2.109262, 3.276199, 3.715362], [0.686282, 5.606527, 4.251632], [2.109262, -0.59488, 5.012476], [0.696259, 3.212313, 16.177376], [2.109262, 5.589522, 15.581614], [0.696037, -0.548308, 14.911068], [2.109262, 1.792323, 14.243583], [0.694882, 4.176206, 13.609693], [2.109262, 6.523151, 12.94102], [0.696415, 0.411425, 12.259561], [2.109262, 2.767619, 11.648945], [0.690849, 5.102927, 10.982838], [2.109262, 7.432892, 10.325136], [0.710402, 1.339547, 9.616493], [2.109262, 3.67074, 9.00181], [0.642894, 6.030734, 8.382669], [2.109262, 8.307711, 7.667567], [0.233732, 1.689233, 5.774972], [2.109262, 5.115724, 6.364567], [3.521839, 7.001058, 17.545932], [4.933866, 0.852655, 16.875205], [3.52079, 2.301391, 18.815119], [4.933551, 4.575648, 18.218842], [3.519735, -2.516618, 20.089258], [4.93245, -0.095062, 19.655562], [3.527681, 1.586992, 21.344634], [4.935331, 4.056359, 21.652295], [3.525833, 0.018363, 0.465905], [4.933798, 2.273778, 1.194282], [3.522855, 4.672418, 1.643836], [4.939369, 7.018392, 2.266018], [3.528962, 0.900838, 3.170117], [4.947451, 3.276233, 3.77411], [3.532242, 5.606527, 4.251632], [4.960535, -0.750714, 5.036125], [3.522265, 3.212313, 16.177376], [4.935638, 5.589987, 15.576808], [3.522487, -0.548308, 14.911068], [4.932397, 1.797388, 14.240773], [3.523641, 4.176206, 13.609693], [4.93617, 6.514338, 12.931803], [3.522108, 0.411425, 12.259561], [4.9344, 2.758372, 11.620144], [3.527675, 5.102927, 10.982838], [4.949901, 7.467765, 10.320338], [3.508122, 1.339547, 9.616493], [4.911934, 3.655948, 8.966417], [3.57563, 6.030734, 8.382669], [4.924629, 8.427721, 7.660121], [3.984792, 1.689233, 5.774972], [4.931029, 4.60884, 6.361881], [6.34469, 6.998583, 17.552561], [7.755514, 0.852655, 16.875205], [6.34469, 2.302935, 18.812837], [7.755829, 4.575648, 18.218842], [6.34469, -2.51622, 20.09961], [7.75693, -0.095062, 19.655562], [6.34469, 1.574965, 21.340576], [7.754049, 4.056359, 21.652295], [6.34469, 0.042181, 0.484949], [7.755582, 2.273778, 1.194282], [6.34469, 4.682996, 1.627274], [7.75001, 7.018392, 2.266018], [6.34469, 0.907532, 3.259614], [7.741929, 3.276233, 3.77411], [6.34469, 5.56023, 4.268346], [7.728845, -0.750714, 5.036125], [6.34469, 3.216499, 16.172222], [7.753742, 5.589987, 15.576808], [6.34469, -0.547877, 14.913026], [7.756983, 1.797388, 14.240773], [6.34469, 4.17471, 13.579258], [7.75321, 6.514338, 12.931803], [6.34469, 0.408286, 12.275015], [7.75498, 2.758372, 11.620144], [6.34469, 5.096054, 10.906991], [7.739479, 7.467765, 10.320338], [6.34469, 1.360782, 9.623847], [7.777446, 3.655948, 8.966417], [6.34469, 6.091265, 8.259283], [7.764751, 8.427721, 7.660121], [6.34469, 2.29363, 6.978594], [7.758351, 4.60884, 6.361881], [2.109262, 2.767548, 6.693626]]}, "relaxed_by_dft_angstrom": {"symbols": ["Al", "Al", "Al", "Al", "Al", "Al", "Al", "Al", "Al", "Al", "Al", "Al", "Al", "Al", "Al", "Al", "Al", "Al", "Al", "Al", "Al", "Al", "Al", "Al", "Al", "Al", "Al", "Al", "Al", "Al", "Al", "Al", "Al", "Al", "Al", "Al", "Al", "Al", "Al", "Al", "Al", "Al", "Al", "Al", "Al", "Al", "Al", "Al", "Al", "Al", "Al", "Al", "Al", "Al", "Al", "Al", "Al", "Al", "Al", "Al", "Al", "Al", "Al", "Al", "Al", "Al", "Al", "Al", "Al", "Al", "Al", "Al", "Al", "Al", "Al", "Al", "Al", "Al", "Al", "Al", "Al", "Al", "Al", "Al", "Al", "Al", "Al", "Al", "Al", "Al", "Al", "Al", "Al", "Al", "Al", "Al", "S"], "cell": [[8.470856, 0.0, 0.0], [0.0, 8.470856, 0.0], [0.0, -1.976533, 22.169873]], "positions": [[0.69592, 7.002415, 17.535231], [2.109262, 0.859319, 16.920959], [0.697992, 2.325538, 18.830826], [2.109262, 4.602775, 18.196294], [0.701249, -2.500468, 20.087116], [2.109262, -0.102331, 19.630876], [0.689214, 1.589814, 21.361852], [2.109262, 4.056374, 21.665247], [0.693681, 0.012294, 0.475666], [2.109262, 2.263355, 1.134909], [0.694339, 4.680783, 1.65567], [2.109262, 7.018562, 2.280657], [0.692846, 0.880137, 3.195327], [2.109262, 3.257729, 3.686419], [0.675131, 5.613162, 4.202686], [2.109262, -0.603366, 5.042669], [0.696405, 3.212191, 16.196539], [2.109262, 5.569198, 15.57967], [0.695207, -0.541694, 14.910328], [2.109262, 1.793818, 14.253714], [0.696267, 4.163372, 13.596615], [2.109262, 6.517836, 12.949961], [0.698776, 0.399075, 12.261199], [2.109262, 2.748213, 11.637837], [0.697672, 5.100247, 10.97991], [2.109262, 7.439136, 10.324177], [0.696848, 1.328651, 9.61515], [2.109262, 3.669977, 8.996591], [0.649425, 6.036668, 8.370742], [2.109262, 8.29858, 7.675847], [0.248088, 1.707763, 5.790675], [2.109262, 5.15693, 6.350193], [3.522604, 7.002415, 17.535231], [4.934619, 0.861682, 16.917687], [3.520532, 2.325538, 18.830826], [4.933079, 4.603985, 18.197592], [3.517275, -2.500468, 20.087116], [4.931136, -0.103501, 19.624886], [3.52931, 1.589814, 21.361852], [4.936053, 4.05233, 21.645641], [3.524843, 0.012294, 0.475666], [4.930405, 2.273691, 1.172517], [3.524185, 4.680783, 1.65567], [4.9404, 7.009275, 2.263841], [3.525678, 0.880137, 3.195327], [4.94421, 3.249099, 3.762879], [3.543393, 5.613162, 4.202686], [4.964254, -0.718804, 5.026069], [3.522119, 3.212191, 16.196539], [4.935115, 5.569342, 15.579059], [3.523317, -0.541694, 14.910328], [4.930316, 1.801443, 14.254411], [3.522257, 4.163372, 13.596615], [4.93264, 6.508988, 12.937292], [3.519748, 0.399075, 12.261199], [4.934149, 2.737496, 11.623998], [3.520852, 5.100247, 10.97991], [4.946547, 7.458007, 10.319025], [3.521676, 1.328651, 9.61515], [4.918779, 3.661657, 8.986438], [3.569099, 6.036668, 8.370742], [4.928494, 8.407536, 7.655963], [3.970436, 1.707763, 5.790675], [4.940729, 4.624859, 6.357133], [6.34469, 7.00203, 17.542452], [7.754761, 0.861682, 16.917687], [6.34469, 2.322506, 18.82553], [7.756301, 4.603985, 18.197592], [6.34469, -2.500917, 20.097978], [7.758244, -0.103501, 19.624886], [6.34469, 1.58014, 21.354355], [7.753327, 4.05233, 21.645641], [6.34469, 0.032917, 0.494159], [7.758975, 2.273691, 1.172517], [6.34469, 4.681287, 1.645627], [7.74898, 7.009275, 2.263841], [6.34469, 0.889679, 3.243286], [7.74517, 3.249099, 3.762879], [6.34469, 5.565077, 4.219816], [7.725126, -0.718804, 5.026069], [6.34469, 3.216832, 16.193201], [7.754265, 5.569342, 15.579059], [6.34469, -0.538775, 14.911313], [7.759064, 1.801443, 14.254411], [6.34469, 4.161944, 13.573045], [7.75674, 6.508988, 12.937292], [6.34469, 0.397175, 12.279008], [7.755231, 2.737496, 11.623998], [6.34469, 5.092674, 10.927441], [7.742833, 7.458007, 10.319025], [6.34469, 1.339158, 9.624911], [7.770601, 3.661657, 8.986438], [6.34469, 6.078677, 8.278588], [7.760886, 8.407536, 7.655963], [6.34469, 2.317249, 6.985987], [7.748651, 4.624859, 6.357133], [2.109262, 2.806126, 6.679684]]}}, {"cell": "Σ9(221) tilt boundary with one S", "site": "interstitial, with like sites only 2.81 Å apart, 4 neighbours at 2.34–2.49 Å and the next at 2.98", "energy_from_the_grain_eV": -1.137, "k_mesh": [6, 6, 2], "energy_eV": -52780.17315660502, "stress_GPa": [[-0.125, -0.0, -0.0], [-0.0, -0.7737, -0.128], [-0.0, -0.128, -1.7514]], "total_site_moment_bohr_magnetons": 0.0, "start_made_by": "relaxation in the learned potential PET-OMat", "start_angstrom": {"symbols": ["Al", "Al", "Al", "Al", "Al", "Al", "Al", "Al", "Al", "Al", "Al", "Al", "Al", "Al", "Al", "Al", "Al", "Al", "Al", "Al", "Al", "Al", "Al", "Al", "Al", "Al", "Al", "Al", "Al", "Al", "Al", "Al", "Al", "Al", "Al", "Al", "Al", "Al", "Al", "Al", "Al", "Al", "Al", "Al", "Al", "Al", "Al", "Al", "Al", "Al", "Al", "Al", "Al", "Al", "Al", "Al", "Al", "Al", "Al", "Al", "Al", "Al", "Al", "Al", "Al", "Al", "Al", "Al", "Al", "Al", "Al", "Al", "Al", "Al", "Al", "Al", "Al", "Al", "Al", "Al", "Al", "Al", "Al", "Al", "Al", "Al", "Al", "Al", "Al", "Al", "Al", "Al", "Al", "Al", "Al", "Al", "S"], "cell": [[8.470856, 0.0, 0.0], [0.0, 8.470856, 0.0], [0.0, -1.976533, 22.169873]], "positions": [[0.689432, 5.854681, 17.337354], [1.655544, 0.320425, 16.678602], [0.691141, 1.990105, 18.627678], [2.035212, 4.377057, 19.352158], [0.705181, -1.677738, 19.942409], [2.111774, 0.642244, 20.598969], [0.666358, 2.954478, 21.290981], [2.087545, 5.330038, 21.908114], [0.683511, 1.190836, 0.437388], [2.093504, 3.49201, 1.087128], [0.678968, 5.911104, 1.713858], [2.088893, 8.20337, 2.340973], [0.684357, 2.130127, 3.231575], [2.09399, 4.554487, 3.621435], [0.682712, 6.339553, 5.306139], [2.095742, 0.28736, 4.890584], [0.650803, 2.771478, 16.033888], [2.08579, 4.900445, 15.173841], [0.66737, -1.223977, 14.744562], [2.084475, 1.129572, 14.102532], [0.678285, 3.45221, 13.299523], [2.090681, 5.86221, 12.652992], [0.678336, -0.254804, 12.093584], [2.093137, 2.056879, 11.388421], [0.682346, 4.447182, 10.701038], [2.090508, 6.811274, 10.058157], [0.680607, 0.672234, 9.394337], [2.093047, 3.028513, 8.790426], [0.682379, 5.400224, 8.056016], [2.095047, 7.712048, 7.420613], [0.681046, 1.644251, 6.784718], [2.095016, 3.936472, 6.176628], [3.506521, 5.333192, 17.345638], [5.357497, 0.320425, 16.678602], [3.506521, 2.109128, 18.620428], [4.977829, 4.377057, 19.352158], [3.506521, -1.699074, 19.985209], [4.901267, 0.642244, 20.598969], [3.506521, 2.987663, 21.292945], [4.925496, 5.330038, 21.908114], [3.506521, 1.184367, 0.47292], [4.919537, 3.49201, 1.087128], [3.506521, 5.906679, 1.721861], [4.924148, 8.20337, 2.340973], [3.506521, 2.132503, 3.227277], [4.919051, 4.554487, 3.621435], [3.506521, 6.339433, 5.310001], [4.917299, 0.28736, 4.890584], [3.506521, 2.591978, 15.985033], [4.927251, 4.900445, 15.173841], [3.506521, -1.220784, 14.68482], [4.928566, 1.129572, 14.102532], [3.506521, 3.452803, 13.301636], [4.92236, 5.86221, 12.652992], [3.506521, -0.253405, 12.063463], [4.919904, 2.056879, 11.388421], [3.506521, 4.449595, 10.701793], [4.922533, 6.811274, 10.058157], [3.506521, 0.673973, 9.392485], [4.919995, 3.028513, 8.790426], [3.506521, 5.400488, 8.062147], [4.917994, 7.712048, 7.420613], [3.506521, 1.647106, 6.789622], [4.918025, 3.936472, 6.176628], [6.323609, 5.854681, 17.337354], [7.741949, -0.320997, 17.866595], [6.3219, 1.990105, 18.627678], [7.741949, 4.319388, 19.21418], [6.30786, -1.677738, 19.942409], [7.741949, 0.619758, 20.60619], [6.346683, 2.954478, 21.290981], [7.741949, 5.335925, 21.825563], [6.32953, 1.190836, 0.437388], [7.741949, 3.491539, 1.102047], [6.334073, 5.911104, 1.713858], [7.741949, 8.207086, 2.302974], [6.328684, 2.130127, 3.231575], [7.741949, 4.55167, 3.62324], [6.330329, 6.339553, 5.306139], [7.741949, 0.282811, 4.875342], [6.362238, 2.771478, 16.033888], [7.741949, 4.948117, 15.190642], [6.345671, -1.223977, 14.744562], [7.741949, 1.131496, 14.19521], [6.334756, 3.45221, 13.299523], [7.741949, 5.852676, 12.640681], [6.334705, -0.254804, 12.093584], [7.741949, 2.044635, 11.404411], [6.330695, 4.447182, 10.701038], [7.741949, 6.808467, 10.047209], [6.332434, 0.672234, 9.394337], [7.741949, 3.027526, 8.793143], [6.330662, 5.400224, 8.056016], [7.741949, 7.714167, 7.413132], [6.331995, 1.644251, 6.784718], [7.741949, 3.933863, 6.176496], [3.506521, -0.783121, 17.655835]]}, "relaxed_by_dft_angstrom": {"symbols": ["Al", "Al", "Al", "Al", "Al", "Al", "Al", "Al", "Al", "Al", "Al", "Al", "Al", "Al", "Al", "Al", "Al", "Al", "Al", "Al", "Al", "Al", "Al", "Al", "Al", "Al", "Al", "Al", "Al", "Al", "Al", "Al", "Al", "Al", "Al", "Al", "Al", "Al", "Al", "Al", "Al", "Al", "Al", "Al", "Al", "Al", "Al", "Al", "Al", "Al", "Al", "Al", "Al", "Al", "Al", "Al", "Al", "Al", "Al", "Al", "Al", "Al", "Al", "Al", "Al", "Al", "Al", "Al", "Al", "Al", "Al", "Al", "Al", "Al", "Al", "Al", "Al", "Al", "Al", "Al", "Al", "Al", "Al", "Al", "Al", "Al", "Al", "Al", "Al", "Al", "Al", "Al", "Al", "Al", "Al", "Al", "S"], "cell": [[8.470856, 0.0, 0.0], [0.0, 8.470856, 0.0], [0.0, -1.976533, 22.169873]], "positions": [[0.6762, 5.844433, 17.331582], [1.666044, 0.323244, 16.735189], [0.689594, 2.019965, 18.634028], [2.042767, 4.39189, 19.323616], [0.697309, -1.680095, 19.945899], [2.098719, 0.632861, 20.594176], [0.669444, 2.972145, 21.29986], [2.095113, 5.339323, 21.896097], [0.683328, 1.204627, 0.450411], [2.096583, 3.503403, 1.080146], [0.682315, 5.917253, 1.719362], [2.091469, 8.203783, 2.334475], [0.685489, 2.123142, 3.229828], [2.092662, 4.548455, 3.62047], [0.683974, 6.333072, 5.310373], [2.095362, 0.287729, 4.885605], [0.646802, 2.730792, 16.010924], [2.076341, 4.880527, 15.187449], [0.669697, -1.213773, 14.73994], [2.087361, 1.134311, 14.09987], [0.67654, 3.462545, 13.288047], [2.090034, 5.86101, 12.667513], [0.682103, -0.258778, 12.080532], [2.094165, 2.059597, 11.387522], [0.68119, 4.447875, 10.700155], [2.09241, 6.804714, 10.058535], [0.681093, 0.66828, 9.394192], [2.094544, 3.025629, 8.787261], [0.684971, 5.396398, 8.054156], [2.093911, 7.710088, 7.418788], [0.681089, 1.640914, 6.780957], [2.097645, 3.927611, 6.174181], [3.506521, 5.313691, 17.333136], [5.346998, 0.323244, 16.735189], [3.506521, 2.132321, 18.644578], [4.970274, 4.39189, 19.323616], [3.506521, -1.689203, 19.959086], [4.914322, 0.632861, 20.594176], [3.506521, 2.992265, 21.302569], [4.917928, 5.339323, 21.896097], [3.506521, 1.195583, 0.4692], [4.916458, 3.503403, 1.080146], [3.506521, 5.910927, 1.729657], [4.921573, 8.203783, 2.334475], [3.506521, 2.132433, 3.223838], [4.92038, 4.548455, 3.62047], [3.506521, 6.332179, 5.304995], [4.917679, 0.287729, 4.885605], [3.506521, 2.598004, 16.009748], [4.9367, 4.880527, 15.187449], [3.506521, -1.215215, 14.67581], [4.92568, 1.134311, 14.09987], [3.506521, 3.457623, 13.301736], [4.923008, 5.86101, 12.667513], [3.506521, -0.254078, 12.056065], [4.918876, 2.059597, 11.387522], [3.506521, 4.449566, 10.707527], [4.920632, 6.804714, 10.058535], [3.506521, 0.670837, 9.391451], [4.918498, 3.025629, 8.787261], [3.506521, 5.3967, 8.059058], [4.919131, 7.710088, 7.418788], [3.506521, 1.640467, 6.785311], [4.915396, 3.927611, 6.174181], [6.336842, 5.844433, 17.331582], [7.741949, -0.327826, 17.926608], [6.323447, 2.019965, 18.634028], [7.741949, 4.347403, 19.221264], [6.315732, -1.680095, 19.945899], [7.741949, 0.622146, 20.602882], [6.343597, 2.972145, 21.29986], [7.741949, 5.346356, 21.841071], [6.329713, 1.204627, 0.450411], [7.741949, 3.506104, 1.095328], [6.330726, 5.917253, 1.719362], [7.741949, 8.210922, 2.302286], [6.327553, 2.123142, 3.229828], [7.741949, 4.54039, 3.622437], [6.329068, 6.333072, 5.310373], [7.741949, 0.275482, 4.873554], [6.366239, 2.730792, 16.010924], [7.741949, 4.92301, 15.20098], [6.343344, -1.213773, 14.73994], [7.741949, 1.124337, 14.156603], [6.336502, 3.462545, 13.288047], [7.741949, 5.859383, 12.659988], [6.330938, -0.258778, 12.080532], [7.741949, 2.047398, 11.401885], [6.331851, 4.447875, 10.700155], [7.741949, 6.803703, 10.048911], [6.331949, 0.66828, 9.394192], [7.741949, 3.025859, 8.791886], [6.328071, 5.396398, 8.054156], [7.741949, 7.714831, 7.413353], [6.331952, 1.640914, 6.780957], [7.741949, 3.930589, 6.178073], [3.506521, -0.806779, 17.630262]]}}, {"cell": "Σ9(221) tilt boundary with one S", "site": "in place of one Al, with the grains slid, 4 neighbours at 2.31–2.63 Å and the next at 3.23", "energy_from_the_grain_eV": -1.087, "k_mesh": [6, 6, 2], "energy_eV": -52239.82892497719, "stress_GPa": [[0.2415, -0.0, -0.0], [-0.0, -0.298, -0.0191], [-0.0, -0.0191, -0.5505]], "total_site_moment_bohr_magnetons": 0.0, "start_made_by": "relaxation in the learned potential PET-OMat", "start_angstrom": {"symbols": ["Al", "Al", "Al", "Al", "Al", "Al", "Al", "Al", "Al", "Al", "Al", "Al", "Al", "Al", "Al", "Al", "Al", "Al", "Al", "Al", "Al", "Al", "Al", "Al", "Al", "Al", "Al", "Al", "Al", "Al", "Al", "Al", "Al", "Al", "Al", "Al", "Al", "Al", "Al", "Al", "Al", "Al", "Al", "Al", "Al", "Al", "Al", "Al", "Al", "Al", "Al", "Al", "Al", "Al", "Al", "Al", "Al", "Al", "Al", "Al", "Al", "Al", "Al", "Al", "Al", "Al", "Al", "Al", "Al", "Al", "Al", "Al", "Al", "Al", "Al", "S", "Al", "Al", "Al", "Al", "Al", "Al", "Al", "Al", "Al", "Al", "Al", "Al", "Al", "Al", "Al", "Al", "Al", "Al", "Al", "Al"], "cell": [[8.470856, 0.0, 0.0], [0.0, 8.470856, 0.0], [0.0, -1.976533, 22.169873]], "positions": [[0.700949, 6.271215, 17.229718], [2.109521, 0.244766, 17.507233], [0.699539, 2.664578, 18.492895], [2.108789, 4.925018, 19.218062], [0.694352, -1.123258, 19.754212], [2.092306, 1.20848, 20.347626], [0.704862, 3.560741, 21.207819], [2.111191, 5.909452, 21.823124], [0.650952, 1.769362, 0.20097], [2.139628, 3.921363, 0.902175], [1.052895, 6.321239, 1.669012], [2.141213, 9.168638, 2.186731], [0.680028, 2.221462, 3.955286], [2.100666, 4.613894, 3.495537], [0.684122, 6.02014, 5.451657], [2.082893, -0.154266, 4.760642], [0.699177, 2.128306, 15.927544], [2.108333, 4.557396, 15.48983], [0.698375, -1.518557, 14.651788], [2.111068, 0.768241, 14.007902], [0.697743, 3.180976, 13.377767], [2.109957, 5.493497, 12.736263], [0.69805, -0.615548, 11.992258], [2.111217, 1.757133, 11.392025], [0.699212, 4.093422, 10.71881], [2.110507, 6.436313, 10.056527], [0.698437, 0.354866, 9.392934], [2.109494, 2.684221, 8.709884], [0.698812, 5.04931, 8.063412], [2.10751, 7.408916, 7.421853], [0.691793, 1.279179, 6.723816], [2.102917, 3.61697, 6.083737], [3.521542, 6.255582, 17.213454], [4.933564, 0.244766, 17.507233], [3.521542, 2.667038, 18.526528], [4.934295, 4.925018, 19.218062], [3.521542, -1.122604, 19.698184], [4.950779, 1.20848, 20.347626], [3.521542, 3.560247, 21.270712], [4.931893, 5.909452, 21.823124], [3.521542, 1.733746, 0.071904], [4.903457, 3.921363, 0.902175], [3.521542, 6.872833, 2.73875], [4.901871, 9.168638, 2.186731], [3.521542, 2.278613, 4.013946], [4.942419, 4.613894, 3.495537], [3.521542, 6.010646, 5.476904], [4.960192, -0.154266, 4.760642], [3.521542, 2.13108, 15.942378], [4.934752, 4.557396, 15.48983], [3.521542, -1.517629, 14.643396], [4.932017, 0.768241, 14.007902], [3.521542, 3.179484, 13.383677], [4.933128, 5.493497, 12.736263], [3.521542, -0.611987, 11.988538], [4.931868, 1.757133, 11.392025], [3.521542, 4.091637, 10.719555], [4.932578, 6.436313, 10.056527], [3.521542, 0.351844, 9.375619], [4.933591, 2.684221, 8.709884], [3.521542, 5.038361, 8.071535], [4.935575, 7.408916, 7.421853], [3.521542, 1.263001, 6.701215], [4.940168, 3.61697, 6.083737], [6.342136, 6.271215, 17.229718], [7.75697, 0.243905, 17.488738], [6.343546, 2.664578, 18.492895], [7.75697, 4.932998, 19.202306], [6.348733, -1.123258, 19.754212], [7.75697, 1.227127, 20.32779], [6.338222, 3.560741, 21.207819], [7.75697, 5.919123, 21.827796], [6.392133, 1.769362, 0.20097], [7.75697, 4.054581, 0.894338], [5.99019, 6.321239, 1.669012], [7.75697, 7.702716, 2.29999], [6.363056, 2.221462, 3.955286], [7.75697, 4.592625, 3.500144], [6.358963, 6.02014, 5.451657], [7.75697, -0.134638, 4.667278], [6.343907, 2.128306, 15.927544], [7.75697, 4.559904, 15.496546], [6.34471, -1.518557, 14.651788], [7.75697, 0.765352, 14.0088], [6.345341, 3.180976, 13.377767], [7.75697, 5.49411, 12.7384], [6.345035, -0.615548, 11.992258], [7.75697, 1.755844, 11.400022], [6.343873, 4.093422, 10.71881], [7.75697, 6.435246, 10.051421], [6.344647, 0.354866, 9.392934], [7.75697, 2.692044, 8.730793], [6.344273, 5.04931, 8.063412], [7.75697, 7.429138, 7.424298], [6.351292, 1.279179, 6.723816], [7.75697, 3.615046, 6.112109]]}, "relaxed_by_dft_angstrom": {"symbols": ["Al", "Al", "Al", "Al", "Al", "Al", "Al", "Al", "Al", "Al", "Al", "Al", "Al", "Al", "Al", "Al", "Al", "Al", "Al", "Al", "Al", "Al", "Al", "Al", "Al", "Al", "Al", "Al", "Al", "Al", "Al", "Al", "Al", "Al", "Al", "Al", "Al", "Al", "Al", "Al", "Al", "Al", "Al", "Al", "Al", "Al", "Al", "Al", "Al", "Al", "Al", "Al", "Al", "Al", "Al", "Al", "Al", "Al", "Al", "Al", "Al", "Al", "Al", "Al", "Al", "Al", "Al", "Al", "Al", "Al", "Al", "Al", "Al", "Al", "Al", "S", "Al", "Al", "Al", "Al", "Al", "Al", "Al", "Al", "Al", "Al", "Al", "Al", "Al", "Al", "Al", "Al", "Al", "Al", "Al", "Al"], "cell": [[8.470856, 0.0, 0.0], [0.0, 8.470856, 0.0], [0.0, -1.976533, 22.169873]], "positions": [[0.702887, 6.256452, 17.221452], [2.112171, 0.235662, 17.550756], [0.698468, 2.678659, 18.515526], [2.1076, 4.947084, 19.191452], [0.694001, -1.12312, 19.748851], [2.094941, 1.190565, 20.340703], [0.703576, 3.566272, 21.228556], [2.121937, 5.901339, 21.807672], [0.663007, 1.787804, 0.211416], [2.139265, 3.946444, 0.878087], [1.067245, 6.335704, 1.698099], [2.152417, 9.174055, 2.182851], [0.683898, 2.200809, 3.98696], [2.100578, 4.573527, 3.486142], [0.694449, 6.006749, 5.397959], [2.092871, -0.158745, 4.781659], [0.695823, 2.135551, 15.940264], [2.105863, 4.544937, 15.456625], [0.698329, -1.501832, 14.661993], [2.10971, 0.783768, 14.02113], [0.697071, 3.174731, 13.360295], [2.110043, 5.503209, 12.734632], [0.697906, -0.611167, 12.003104], [2.110718, 1.746565, 11.387625], [0.699041, 4.104896, 10.71564], [2.108287, 6.447704, 10.056136], [0.696278, 0.346355, 9.383251], [2.104138, 2.684935, 8.720848], [0.696157, 5.046364, 8.046163], [2.10825, 7.393725, 7.419187], [0.68819, 1.289356, 6.718682], [2.101137, 3.612636, 6.08133], [3.521542, 6.249488, 17.200139], [4.930914, 0.235662, 17.550756], [3.521542, 2.67692, 18.536797], [4.935485, 4.947084, 19.191452], [3.521542, -1.123575, 19.698328], [4.948144, 1.190565, 20.340703], [3.521542, 3.545322, 21.246845], [4.921147, 5.901339, 21.807672], [3.521542, 1.753087, 0.081137], [4.90382, 3.946444, 0.878087], [3.521542, 6.89738, 2.784169], [4.890667, 9.174055, 2.182851], [3.521542, 2.249008, 4.06762], [4.942506, 4.573527, 3.486142], [3.521542, 5.982631, 5.436648], [4.950213, -0.158745, 4.781659], [3.521542, 2.144083, 15.94735], [4.937221, 4.544937, 15.456625], [3.521542, -1.505749, 14.645757], [4.933375, 0.783768, 14.02113], [3.521542, 3.170657, 13.368184], [4.933042, 5.503209, 12.734632], [3.521542, -0.610187, 12.001186], [4.932366, 1.746565, 11.387625], [3.521542, 4.104111, 10.718762], [4.934797, 6.447704, 10.056136], [3.521542, 0.344838, 9.374138], [4.938946, 2.684935, 8.720848], [3.521542, 5.034849, 8.064644], [4.934834, 7.393725, 7.419187], [3.521542, 1.273857, 6.718544], [4.941947, 3.612636, 6.08133], [6.340198, 6.256452, 17.221452], [7.75697, 0.243348, 17.561991], [6.344616, 2.678659, 18.515526], [7.75697, 4.952997, 19.190109], [6.349084, -1.12312, 19.748851], [7.75697, 1.22209, 20.340755], [6.339509, 3.566272, 21.228556], [7.75697, 5.936227, 21.831096], [6.380078, 1.787804, 0.211416], [7.75697, 4.062267, 0.895079], [5.97584, 6.335704, 1.698099], [7.75697, 7.687432, 2.278962], [6.359187, 2.200809, 3.98696], [7.75697, 4.556021, 3.492303], [6.348636, 6.006749, 5.397959], [7.75697, -0.136002, 4.659081], [6.347261, 2.135551, 15.940264], [7.75697, 4.545371, 15.466689], [6.344755, -1.501832, 14.661993], [7.75697, 0.781864, 14.019435], [6.346014, 3.174731, 13.360295], [7.75697, 5.504131, 12.737027], [6.345178, -0.611167, 12.003104], [7.75697, 1.744271, 11.386242], [6.344044, 4.104896, 10.71564], [7.75697, 6.440839, 10.044375], [6.346806, 0.346355, 9.383251], [7.75697, 2.692409, 8.740478], [6.346927, 5.046364, 8.046163], [7.75697, 7.417155, 7.404888], [6.354894, 1.289356, 6.718682], [7.75697, 3.622815, 6.096311]]}}, {"cell": "clean Σ5(100) twist boundary", "dft_version": "0.2.0", "k_mesh": [6, 6, 3], "energy_eV": -54036.166328164334, "stress_GPa": [[-0.0822, -0.0, -0.0], [-0.0, -0.0822, -0.0], [-0.0, -0.0, 0.0607]], "total_site_moment_bohr_magnetons": 0.0, "start_made_by": "relaxation in the learned potential PET-OMat", "start_angstrom": {"symbols": ["Al", "Al", "Al", "Al", "Al", "Al", "Al", "Al", "Al", "Al", "Al", "Al", "Al", "Al", "Al", "Al", "Al", "Al", "Al", "Al", "Al", "Al", "Al", "Al", "Al", "Al", "Al", "Al", "Al", "Al", "Al", "Al", "Al", "Al", "Al", "Al", "Al", "Al", "Al", "Al", "Al", "Al", "Al", "Al", "Al", "Al", "Al", "Al", "Al", "Al", "Al", "Al", "Al", "Al", "Al", "Al", "Al", "Al", "Al", "Al", "Al", "Al", "Al", "Al", "Al", "Al", "Al", "Al", "Al", "Al", "Al", "Al", "Al", "Al", "Al", "Al", "Al", "Al", "Al", "Al", "Al", "Al", "Al", "Al", "Al", "Al", "Al", "Al", "Al", "Al", "Al", "Al", "Al", "Al", "Al", "Al", "Al", "Al", "Al", "Al"], "cell": [[8.470856, -2.823619, 0.0], [2.823619, 8.470856, 0.0], [0.0, 0.0, 20.58118]], "positions": [[8.517348, 2.844556, 16.66995], [2.781932, 2.82742, 16.66995], [2.834589, 5.615518, 16.66995], [8.473259, -2.81125, 16.311256], [8.464691, 0.056458, 16.66995], [9.920621, 4.264508, 18.564726], [4.254542, 4.212245, 18.564726], [7.044739, 1.459731, 18.564726], [1.37866, 1.407468, 18.564726], [9.885069, 1.424179, 18.669781], [8.473259, -2.81125, 0.010575], [8.441166, 0.01329, 0.010575], [8.47418, 2.868081, 0.010575], [2.8251, 2.803895, 0.010575], [2.858114, 5.658686, 0.010575], [1.37866, 1.407468, 2.037605], [9.885069, 1.424179, 1.93255], [9.920621, 4.264508, 2.037605], [4.254542, 4.212245, 2.037605], [7.044739, 1.459731, 2.037605], [2.781932, 2.82742, 3.932381], [2.834589, 5.615518, 3.932381], [5.64964, 2.835988, 4.291075], [8.464691, 0.056458, 3.932381], [8.517348, 2.844556, 3.932381], [3.141691, 6.536823, 14.222971], [8.15759, -0.864847, 14.222971], [7.596043, 3.151658, 14.222971], [9.885069, 1.424179, 14.581665], [3.703238, 2.520319, 14.222971], [7.943236, 1.160232, 12.328196], [1.678159, 2.305965, 12.328196], [9.621122, 3.366012, 12.328196], [3.356045, 4.511744, 12.328196], [5.64964, 2.835988, 12.22314], [9.885069, 1.424179, 10.301166], [3.654588, 2.527399, 10.301166], [3.13461, 6.488174, 10.301166], [8.16467, -0.816198, 10.301166], [7.644692, 3.144577, 10.301166], [3.356045, 4.511744, 8.274135], [8.473259, -2.81125, 8.379191], [7.943236, 1.160232, 8.274135], [1.678159, 2.305965, 8.274135], [9.621122, 3.366012, 8.274135], [8.15759, -0.864847, 6.37936], [7.596043, 3.151658, 6.37936], [9.885069, 1.424179, 6.020666], [3.703238, 2.520319, 6.37936], [3.141691, 6.536823, 6.37936], [2.870111, 0.020937, 16.66995], [8.42917, 5.651039, 16.66995], [5.658208, -0.03172, 16.66995], [5.64964, 2.835988, 16.311256], [5.641073, 5.703696, 16.66995], [4.273384, 1.44089, 18.564726], [7.078161, -1.434993, 18.564726], [4.22112, 7.106969, 18.564726], [7.025897, 4.231086, 18.564726], [4.237831, -1.39944, 18.669781], [5.64964, 2.835988, 0.010575], [5.617548, 5.660528, 0.010575], [2.826943, 0.044462, 0.010575], [8.472338, 5.627514, 0.010575], [5.681733, 0.011448, 0.010575], [7.025897, 4.231086, 2.037605], [4.237831, -1.39944, 1.93255], [4.273384, 1.44089, 2.037605], [7.078161, -1.434993, 2.037605], [4.22112, 7.106969, 2.037605], [8.42917, 5.651039, 3.932381], [5.658208, -0.03172, 3.932381], [0.002403, 0.012369, 4.291075], [5.641073, 5.703696, 3.932381], [2.870111, 0.020937, 3.932381], [5.96531, 0.889586, 14.222971], [5.333971, 4.782391, 14.222971], [1.948805, 0.328039, 14.222971], [4.237831, -1.39944, 14.581665], [9.350475, 5.343937, 14.222971], [5.119617, 6.80747, 12.328196], [7.325396, 5.129583, 12.328196], [3.973885, 0.542393, 12.328196], [6.179664, -1.135494, 12.328196], [0.002403, 0.012369, 12.22314], [4.237831, -1.39944, 10.301166], [9.301826, 5.351018, 10.301166], [5.958229, 0.840936, 10.301166], [5.341052, 4.83104, 10.301166], [1.997455, 0.320958, 10.301166], [6.179664, -1.135494, 8.274135], [5.64964, 2.835988, 8.379191], [5.119617, 6.80747, 8.274135], [7.325396, 5.129583, 8.274135], [3.973885, 0.542393, 8.274135], [5.333971, 4.782391, 6.37936], [1.948805, 0.328039, 6.37936], [4.237831, -1.39944, 6.020666], [9.350475, 5.343937, 6.37936], [5.96531, 0.889586, 6.37936]]}, "relaxed_by_dft_angstrom": {"symbols": ["Al", "Al", "Al", "Al", "Al", "Al", "Al", "Al", "Al", "Al", "Al", "Al", "Al", "Al", "Al", "Al", "Al", "Al", "Al", "Al", "Al", "Al", "Al", "Al", "Al", "Al", "Al", "Al", "Al", "Al", "Al", "Al", "Al", "Al", "Al", "Al", "Al", "Al", "Al", "Al", "Al", "Al", "Al", "Al", "Al", "Al", "Al", "Al", "Al", "Al", "Al", "Al", "Al", "Al", "Al", "Al", "Al", "Al", "Al", "Al", "Al", "Al", "Al", "Al", "Al", "Al", "Al", "Al", "Al", "Al", "Al", "Al", "Al", "Al", "Al", "Al", "Al", "Al", "Al", "Al", "Al", "Al", "Al", "Al", "Al", "Al", "Al", "Al", "Al", "Al", "Al", "Al", "Al", "Al", "Al", "Al", "Al", "Al", "Al", "Al"], "cell": [[8.470856, -2.823619, 0.0], [2.823619, 8.470856, 0.0], [0.0, 0.0, 20.58118]], "positions": [[8.516892, 2.835387, 16.662314], [2.782389, 2.836589, 16.662314], [2.825421, 5.615974, 16.662314], [8.473259, -2.811249, 16.359196], [8.47386, 0.056002, 16.662314], [9.909725, 4.260943, 18.573908], [4.250977, 4.223141, 18.573908], [7.048304, 1.448835, 18.573908], [1.389556, 1.411033, 18.573908], [9.885068, 1.424179, 18.658242], [8.473259, -2.811249, 0.010576], [8.453695, 0.012795, 0.010576], [8.473685, 2.855552, 0.010576], [2.825596, 2.816424, 0.010576], [2.845586, 5.659181, 0.010576], [1.389556, 1.411033, 2.028423], [9.885068, 1.424179, 1.944089], [9.909725, 4.260943, 2.028423], [4.250977, 4.223141, 2.028423], [7.048304, 1.448835, 2.028423], [2.782389, 2.836589, 3.940017], [2.825421, 5.615974, 3.940017], [5.64964, 2.835988, 4.243135], [8.47386, 0.056002, 3.940017], [8.516892, 2.835387, 3.940017], [3.134082, 6.541959, 14.230607], [8.165199, -0.869983, 14.230607], [7.590907, 3.144048, 14.230607], [9.885068, 1.424179, 14.533725], [3.708374, 2.527928, 14.230607], [7.933846, 1.153654, 12.319013], [1.684737, 2.296575, 12.319013], [9.614544, 3.375401, 12.319013], [3.365435, 4.518322, 12.319013], [5.64964, 2.835988, 12.234679], [9.885068, 1.424179, 10.301166], [3.66171, 2.53772, 10.301166], [3.12429, 6.495295, 10.301166], [8.174991, -0.823319, 10.301166], [7.637571, 3.134256, 10.301166], [3.365435, 4.518322, 8.283318], [8.473259, -2.811249, 8.367652], [7.933846, 1.153654, 8.283318], [1.684737, 2.296575, 8.283318], [9.614544, 3.375401, 8.283318], [8.165199, -0.869983, 6.371724], [7.590907, 3.144048, 6.371724], [9.885068, 1.424179, 6.068606], [3.708374, 2.527928, 6.371724], [3.134082, 6.541959, 6.371724], [2.869654, 0.011768, 16.662314], [8.429627, 5.660208, 16.662314], [5.649039, -0.031263, 16.662314], [5.64964, 2.835988, 16.359196], [5.650242, 5.703239, 16.662314], [4.262487, 1.437325, 18.573908], [7.074596, -1.424096, 18.573908], [4.224685, 7.096072, 18.573908], [7.036793, 4.234651, 18.573908], [4.237831, -1.39944, 18.658242], [5.64964, 2.835988, 0.010576], [5.630077, 5.660033, 0.010576], [2.826447, 0.031933, 0.010576], [8.472833, 5.640043, 0.010576], [5.669204, 0.011943, 0.010576], [7.036793, 4.234651, 2.028423], [4.237831, -1.39944, 1.944089], [4.262487, 1.437325, 2.028423], [7.074596, -1.424096, 2.028423], [4.224685, 7.096072, 2.028423], [8.429627, 5.660208, 3.940017], [5.649039, -0.031263, 3.940017], [0.002403, 0.01237, 4.243135], [5.650242, 5.703239, 3.940017], [2.869654, 0.011768, 3.940017], [5.957701, 0.894722, 14.230607], [5.34158, 4.777254, 14.230607], [1.943669, 0.32043, 14.230607], [4.237831, -1.39944, 14.533725], [9.355611, 5.351546, 14.230607], [5.110227, 6.800892, 12.319013], [7.331974, 5.120194, 12.319013], [3.967307, 0.551783, 12.319013], [6.189053, -1.128916, 12.319013], [0.002403, 0.01237, 12.234679], [4.237831, -1.39944, 10.301166], [9.308947, 5.361338, 10.301166], [5.947909, 0.848057, 10.301166], [5.351372, 4.823919, 10.301166], [1.990334, 0.310638, 10.301166], [6.189053, -1.128916, 8.283318], [5.64964, 2.835988, 8.367652], [5.110227, 6.800892, 8.283318], [7.331974, 5.120194, 8.283318], [3.967307, 0.551783, 8.283318], [5.34158, 4.777254, 6.371724], [1.943669, 0.32043, 6.371724], [4.237831, -1.39944, 6.068606], [9.355611, 5.351546, 6.371724], [5.957701, 0.894722, 6.371724]]}}, {"cell": "Σ5(100) twist boundary with one S", "site": "in place of one Al, 0.8 Å from site 1, with like sites only 2.62 Å apart, 4 neighbours at 2.29–2.56 Å and the next at 3.10", "energy_from_the_grain_eV": -0.897, "k_mesh": [6, 6, 3], "energy_eV": -54401.85690234738, "stress_GPa": [[-0.4211, 0.0042, -0.1215], [0.0042, -0.1936, 0.0505], [-0.1215, 0.0505, -0.2588]], "total_site_moment_bohr_magnetons": 0.0, "start_made_by": "relaxation in the learned potential PET-OMat", "start_angstrom": {"symbols": ["Al", "Al", "Al", "Al", "Al", "Al", "Al", "Al", "Al", "Al", "Al", "Al", "Al", "Al", "Al", "Al", "Al", "Al", "Al", "Al", "Al", "Al", "Al", "Al", "Al", "Al", "Al", "Al", "Al", "Al", "Al", "Al", "Al", "Al", "Al", "Al", "Al", "Al", "Al", "Al", "Al", "Al", "Al", "Al", "Al", "Al", "S", "Al", "Al", "Al", "Al", "Al", "Al", "Al", "Al", "Al", "Al", "Al", "Al", "Al", "Al", "Al", "Al", "Al", "Al", "Al", "Al", "Al", "Al", "Al", "Al", "Al", "Al", "Al", "Al", "Al", "Al", "Al", "Al", "Al", "Al", "Al", "Al", "Al", "Al", "Al", "Al", "Al", "Al", "Al", "Al", "Al", "Al", "Al", "Al", "Al", "Al", "Al", "Al", "Al"], "cell": [[8.470856, -2.823619, 0.0], [2.823619, 8.470856, 0.0], [0.0, 0.0, 20.58118]], "positions": [[8.507611, 2.851408, 16.678208], [2.772386, 2.849012, 16.665828], [2.810444, 5.629043, 16.674743], [8.47381, -2.80127, 16.368298], [8.455547, 0.071023, 16.663952], [9.893161, 4.28111, 18.583017], [4.238684, 4.239743, 18.577748], [7.034534, 1.467746, 18.587552], [1.372787, 1.428339, 18.575212], [9.865414, 1.439509, 18.66035], [8.454463, -2.786433, 0.01545], [8.430765, 0.033612, 0.011616], [8.45423, 2.878858, 0.028696], [2.805779, 2.830415, -0.001897], [2.826572, 5.684677, -0.002241], [1.353732, 1.421637, 2.035097], [9.872235, 1.428298, 1.921845], [9.905636, 4.308439, 2.027473], [4.205932, 4.259349, 2.005081], [7.01665, 1.473634, 2.047829], [2.734874, 2.853518, 3.929369], [2.771639, 5.631514, 3.951913], [5.514447, 2.860149, 4.11405], [8.449591, 0.085884, 3.972168], [8.549606, 2.850195, 3.895505], [3.155946, 6.534689, 14.24455], [8.188124, -0.87595, 14.235941], [7.605204, 3.139495, 14.243415], [9.895734, 1.427475, 14.541501], [3.727083, 2.524486, 14.244271], [7.954758, 1.14826, 12.333521], [1.707734, 2.290537, 12.328814], [9.634896, 3.366902, 12.335472], [3.392207, 4.512227, 12.330598], [5.677383, 2.828578, 12.248286], [9.932475, 1.41156, 10.32425], [3.700219, 2.517553, 10.308338], [3.126775, 6.488887, 10.309084], [8.215912, -0.828287, 10.320525], [7.668951, 3.118934, 10.305737], [3.412736, 4.50867, 8.294627], [8.504284, -2.815322, 8.389509], [7.980073, 1.130716, 8.342015], [1.748461, 2.26612, 8.299004], [9.609263, 3.362081, 8.271764], [8.202451, -0.862549, 6.40259], [7.299416, 3.039568, 5.798095], [9.964055, 1.371682, 6.130055], [3.76765, 2.501318, 6.340207], [3.126055, 6.527252, 6.383156], [2.864635, 0.024499, 16.675436], [8.421696, 5.675223, 16.673399], [5.634736, -0.018278, 16.68097], [5.64896, 2.845295, 16.371462], [5.639556, 5.717572, 16.669776], [4.250968, 1.455497, 18.580675], [7.059542, -1.40637, 18.584819], [4.209759, 7.11342, 18.578117], [7.023083, 4.253666, 18.587947], [4.222774, -1.385433, 18.672475], [5.63556, 2.855737, 0.022021], [5.613812, 5.675852, 0.022394], [2.799083, 0.042168, 0.011879], [8.454091, 5.662777, 0.028158], [5.647947, 0.031561, 0.02328], [7.017447, 4.261294, 2.060109], [4.208806, -1.379153, 1.960282], [4.20483, 1.444182, 2.004971], [7.049927, -1.375658, 2.044831], [4.203249, 7.10664, 2.041022], [8.42883, 5.723534, 3.951063], [5.604031, 0.010668, 3.968696], [-0.001921, 0.029548, 4.259882], [5.603862, 5.726487, 3.966001], [2.846274, 0.025832, 3.959098], [5.979589, 0.886418, 14.250745], [5.363487, 4.772796, 14.242893], [1.959809, 0.31778, 14.242271], [4.249669, -1.398702, 14.541731], [9.371859, 5.345762, 14.250728], [5.136213, 6.796494, 12.333803], [7.358467, 5.110575, 12.332503], [3.988872, 0.549208, 12.334345], [6.212018, -1.13914, 12.330234], [0.028192, -0.00331, 12.250691], [4.252722, -1.426415, 10.312549], [9.341289, 5.358866, 10.32418], [5.963587, 0.822203, 10.334298], [5.363302, 4.816103, 10.333339], [2.022707, 0.291602, 10.311817], [6.217796, -1.118552, 8.308904], [5.684544, 2.819475, 8.398164], [5.119624, 6.770016, 8.306013], [7.378438, 5.087486, 8.3233], [4.007585, 0.526702, 8.278866], [5.427976, 4.72354, 6.382256], [1.967215, 0.286776, 6.398831], [4.244152, -1.430289, 6.11318], [9.367227, 5.373739, 6.39697], [6.063994, 0.960563, 6.361273]]}, "relaxed_by_dft_angstrom": {"symbols": ["Al", "Al", "Al", "Al", "Al", "Al", "Al", "Al", "Al", "Al", "Al", "Al", "Al", "Al", "Al", "Al", "Al", "Al", "Al", "Al", "Al", "Al", "Al", "Al", "Al", "Al", "Al", "Al", "Al", "Al", "Al", "Al", "Al", "Al", "Al", "Al", "Al", "Al", "Al", "Al", "Al", "Al", "Al", "Al", "Al", "Al", "S", "Al", "Al", "Al", "Al", "Al", "Al", "Al", "Al", "Al", "Al", "Al", "Al", "Al", "Al", "Al", "Al", "Al", "Al", "Al", "Al", "Al", "Al", "Al", "Al", "Al", "Al", "Al", "Al", "Al", "Al", "Al", "Al", "Al", "Al", "Al", "Al", "Al", "Al", "Al", "Al", "Al", "Al", "Al", "Al", "Al", "Al", "Al", "Al", "Al", "Al", "Al", "Al", "Al"], "cell": [[8.470856, -2.823619, 0.0], [2.823619, 8.470856, 0.0], [0.0, 0.0, 20.58118]], "positions": [[8.506551, 2.851871, 16.67923], [2.771572, 2.848939, 16.668271], [2.80935, 5.627006, 16.675341], [8.468449, -2.8018, 16.370449], [8.456107, 0.073269, 16.667535], [9.891802, 4.278923, 18.582622], [4.235412, 4.237468, 18.579292], [7.032843, 1.466189, 18.584924], [1.371863, 1.427225, 18.576033], [9.866786, 1.439487, 18.663071], [8.455165, -2.786743, 0.012702], [8.430021, 0.031014, 0.010992], [8.456429, 2.877399, 0.019992], [2.802506, 2.829266, -0.001309], [2.827337, 5.682404, 0.002019], [1.355185, 1.424187, 2.029094], [9.872404, 1.4293, 1.920169], [9.907939, 4.298583, 2.025557], [4.210471, 4.255816, 2.002055], [7.021087, 1.47282, 2.034984], [2.737551, 2.846234, 3.93337], [2.787211, 5.627674, 3.94767], [5.492607, 2.853927, 4.095156], [8.448464, 0.073677, 3.95532], [8.558766, 2.846331, 3.890519], [3.15797, 6.534486, 14.245374], [8.18576, -0.874177, 14.239594], [7.604659, 3.141656, 14.250172], [9.895714, 1.429611, 14.548968], [3.724685, 2.522993, 14.2463], [7.958377, 1.147661, 12.341697], [1.707759, 2.291693, 12.333489], [9.638849, 3.367654, 12.342255], [3.391638, 4.513532, 12.336186], [5.675724, 2.832059, 12.256662], [9.928159, 1.415621, 10.326503], [3.697479, 2.523343, 10.31758], [3.129807, 6.48981, 10.309904], [8.210017, -0.823271, 10.320744], [7.675243, 3.127529, 10.32768], [3.412995, 4.514984, 8.298541], [8.509524, -2.812078, 8.390134], [7.982289, 1.138921, 8.343621], [1.739583, 2.274674, 8.311537], [9.616663, 3.362281, 8.267716], [8.201314, -0.85926, 6.400974], [7.212863, 3.006726, 5.740065], [9.972064, 1.376181, 6.114944], [3.738416, 2.510751, 6.358804], [3.150835, 6.529714, 6.384013], [2.862696, 0.023755, 16.677896], [8.418754, 5.673144, 16.671302], [5.63454, -0.019373, 16.680865], [5.649681, 2.842282, 16.371362], [5.635305, 5.715182, 16.672501], [4.248847, 1.455306, 18.580095], [7.058865, -1.41102, 18.578697], [4.207381, 7.112296, 18.57925], [7.020337, 4.25186, 18.585378], [4.223393, -1.385709, 18.667014], [5.632104, 2.855428, 0.017452], [5.612546, 5.677839, 0.017431], [2.800563, 0.041561, 0.011025], [8.456597, 5.660824, 0.023757], [5.650266, 0.027146, 0.017716], [7.020885, 4.257654, 2.040889], [4.213607, -1.382695, 1.955225], [4.209566, 1.44099, 1.996083], [7.051418, -1.391238, 2.044155], [4.206591, 7.109956, 2.035066], [8.43133, 5.710722, 3.949744], [5.606812, 0.004024, 3.957184], [0.002477, 0.026808, 4.261771], [5.60427, 5.731207, 3.956393], [2.845752, 0.029759, 3.94655], [5.979045, 0.888296, 14.254232], [5.362958, 4.7728, 14.246501], [1.955949, 0.315751, 14.24844], [4.253803, -1.395787, 14.545826], [9.373876, 5.346264, 14.250215], [5.135422, 6.796863, 12.335521], [7.360377, 5.115519, 12.340894], [3.988659, 0.546455, 12.340354], [6.212182, -1.13706, 12.334436], [0.028944, 0.001239, 12.250012], [4.258457, -1.424217, 10.315369], [9.345356, 5.360227, 10.325383], [5.966038, 0.826559, 10.343449], [5.367719, 4.822514, 10.337214], [2.023214, 0.295607, 10.314616], [6.220928, -1.123777, 8.315834], [5.676891, 2.824256, 8.425884], [5.131579, 6.781924, 8.303625], [7.385419, 5.094681, 8.327542], [4.009214, 0.532267, 8.287969], [5.437539, 4.732127, 6.390094], [1.970234, 0.304313, 6.393567], [4.256006, -1.41926, 6.101613], [9.38345, 5.377568, 6.402909], [6.050143, 0.934148, 6.380017]]}}, {"cell": "Σ5(100) twist boundary with one S", "site": "in place of one Al, 0.8 Å from site 2, 4 neighbours at 2.47 Å and the next at 3.12", "energy_from_the_grain_eV": -0.656, "k_mesh": [6, 6, 3], "energy_eV": -54401.610499316885, "stress_GPa": [[-0.4205, -0.0, 0.0], [-0.0, -0.4205, 0.0], [0.0, 0.0, -0.3923]], "total_site_moment_bohr_magnetons": 0.0, "start_made_by": "relaxation in the learned potential PET-OMat", "start_angstrom": {"symbols": ["Al", "Al", "Al", "Al", "Al", "Al", "Al", "Al", "Al", "Al", "Al", "Al", "Al", "Al", "Al", "Al", "Al", "Al", "Al", "Al", "Al", "Al", "Al", "Al", "Al", "Al", "Al", "Al", "Al", "Al", "Al", "Al", "Al", "Al", "Al", "Al", "Al", "Al", "Al", "Al", "Al", "Al", "Al", "Al", "Al", "Al", "Al", "Al", "Al", "Al", "Al", "Al", "Al", "Al", "Al", "Al", "Al", "Al", "Al", "Al", "Al", "Al", "Al", "Al", "Al", "Al", "Al", "Al", "Al", "Al", "Al", "Al", "S", "Al", "Al", "Al", "Al", "Al", "Al", "Al", "Al", "Al", "Al", "Al", "Al", "Al", "Al", "Al", "Al", "Al", "Al", "Al", "Al", "Al", "Al", "Al", "Al", "Al", "Al", "Al"], "cell": [[8.470856, -2.823619, 0.0], [2.823619, 8.470856, 0.0], [0.0, 0.0, 20.58118]], "positions": [[8.519982, 2.836604, 16.657328], [2.780734, 2.842309, 16.657328], [2.828199, 5.616648, 16.652514], [8.473976, -2.807781, 16.347142], [8.472517, 0.062264, 16.652514], [9.91274, 4.262476, 18.558093], [4.254702, 4.227852, 18.56228], [7.046015, 1.451062, 18.56228], [1.387975, 1.416436, 18.558093], [9.885786, 1.427647, 18.650483], [8.473976, -2.807781, -0.018435], [8.450288, 0.021628, -0.011656], [8.473424, 2.860965, -0.001726], [2.827291, 2.817948, -0.001726], [2.850429, 5.657286, -0.011656], [1.392811, 1.422055, 1.99882], [9.885786, 1.427647, 1.922504], [9.907904, 4.256857, 1.99882], [4.253737, 4.212562, 2.018086], [7.046979, 1.466351, 2.018086], [2.771294, 2.811203, 3.947754], [2.821888, 5.586443, 3.913396], [5.650358, 2.839457, 4.254053], [8.478828, 0.09247, 3.913396], [8.529422, 2.867711, 3.947754], [3.133727, 6.546993, 14.226373], [8.166989, -0.868079, 14.226373], [7.591407, 3.150929, 14.232729], [9.885786, 1.427647, 14.529273], [3.709308, 2.527985, 14.232729], [7.93523, 1.158895, 12.327514], [1.685126, 2.299801, 12.319896], [9.615589, 3.379113, 12.319896], [3.365485, 4.520019, 12.327514], [5.650358, 2.839457, 12.238037], [9.885786, 1.427647, 10.316927], [3.659433, 2.543284, 10.316657], [3.12811, 6.498758, 10.307074], [8.172605, -0.819845, 10.307074], [7.641282, 3.13563, 10.316657], [3.364928, 4.497595, 8.32159], [8.473976, -2.807781, 8.388093], [7.935787, 1.181318, 8.32159], [1.667256, 2.285175, 8.277938], [9.63346, 3.393738, 8.277938], [8.15243, -0.806291, 6.390426], [7.594469, 3.122191, 6.387426], [9.885786, 1.427647, 6.058478], [3.706246, 2.556722, 6.387426], [3.148286, 6.485205, 6.390426], [2.873165, 0.017297, 16.652514], [8.42755, 5.661616, 16.652514], [5.647504, -0.030166, 16.657328], [5.650358, 2.839457, 16.355155], [5.653211, 5.70908, 16.657328], [4.261962, 1.443801, 18.56228], [7.073378, -1.422925, 18.558093], [4.227337, 7.101839, 18.558093], [7.038752, 4.235113, 18.56228], [4.238548, -1.395971, 18.650483], [5.650358, 2.839457, -0.007121], [5.62885, 5.662524, -0.001726], [2.832528, 0.039527, -0.011656], [8.468187, 5.639387, -0.011656], [5.671865, 0.01639, -0.001726], [7.023462, 4.236077, 2.018086], [4.238548, -1.395971, 1.922504], [4.277252, 1.442836, 2.018086], [7.067759, -1.418089, 1.99882], [4.232956, 7.097003, 1.99882], [8.397345, 5.667928, 3.913396], [5.678611, -0.039607, 3.947754], [0.00312, 0.015838, 4.942358], [5.622104, 5.718521, 3.947754], [2.90337, 0.010986, 3.913396], [5.96183, 0.898407, 14.232729], [5.338885, 4.780506, 14.232729], [1.942822, 0.322826, 14.226373], [4.238548, -1.395971, 14.529273], [9.357892, 5.356087, 14.226373], [5.110701, 6.804688, 12.319896], [7.330919, 5.12433, 12.327514], [3.969796, 0.554585, 12.327514], [6.190014, -1.125774, 12.319896], [0.00312, 0.015838, 12.230459], [4.238548, -1.395971, 10.316927], [9.309658, 5.361704, 10.307074], [5.946532, 0.848532, 10.316657], [5.354184, 4.830382, 10.316657], [1.991057, 0.31721, 10.307074], [6.204639, -1.143645, 8.277938], [5.650358, 2.839457, 8.389737], [5.096075, 6.822559, 8.277938], [7.308496, 5.124886, 8.32159], [3.992219, 0.554028, 8.32159], [5.367623, 4.783568, 6.387426], [2.004609, 0.337385, 6.390426], [4.238548, -1.395971, 6.058478], [9.296105, 5.341528, 6.390426], [5.933092, 0.895346, 6.387426]]}, "relaxed_by_dft_angstrom": {"symbols": ["Al", "Al", "Al", "Al", "Al", "Al", "Al", "Al", "Al", "Al", "Al", "Al", "Al", "Al", "Al", "Al", "Al", "Al", "Al", "Al", "Al", "Al", "Al", "Al", "Al", "Al", "Al", "Al", "Al", "Al", "Al", "Al", "Al", "Al", "Al", "Al", "Al", "Al", "Al", "Al", "Al", "Al", "Al", "Al", "Al", "Al", "Al", "Al", "Al", "Al", "Al", "Al", "Al", "Al", "Al", "Al", "Al", "Al", "Al", "Al", "Al", "Al", "Al", "Al", "Al", "Al", "Al", "Al", "Al", "Al", "Al", "Al", "S", "Al", "Al", "Al", "Al", "Al", "Al", "Al", "Al", "Al", "Al", "Al", "Al", "Al", "Al", "Al", "Al", "Al", "Al", "Al", "Al", "Al", "Al", "Al", "Al", "Al", "Al", "Al"], "cell": [[8.470856, -2.823619, 0.0], [2.823619, 8.470856, 0.0], [0.0, 0.0, 20.58118]], "positions": [[8.520989, 2.838069, 16.657587], [2.779726, 2.840844, 16.657587], [2.828513, 5.614137, 16.652101], [8.473976, -2.807781, 16.343307], [8.472203, 0.064776, 16.652101], [9.912755, 4.264186, 18.554743], [4.253023, 4.225839, 18.562858], [7.047692, 1.453074, 18.562858], [1.387961, 1.414727, 18.554743], [9.885786, 1.427647, 18.650123], [8.473976, -2.807781, -0.019615], [8.45131, 0.017761, -0.01403], [8.477082, 2.868713, -0.002634], [2.823634, 2.810201, -0.002634], [2.849406, 5.661152, -0.01403], [1.384166, 1.413102, 2.00528], [9.885786, 1.427647, 1.912815], [9.916549, 4.265811, 2.00528], [4.249477, 4.208162, 2.009381], [7.051239, 1.470751, 2.009381], [2.773306, 2.802315, 3.931953], [2.819206, 5.569166, 3.905009], [5.650358, 2.839457, 4.246474], [8.48151, 0.109748, 3.905009], [8.527409, 2.876599, 3.931953], [3.131577, 6.547278, 14.229523], [8.169138, -0.868364, 14.229523], [7.592868, 3.151927, 14.232909], [9.885786, 1.427647, 14.529132], [3.707847, 2.526986, 14.232909], [7.935929, 1.158708, 12.328901], [1.684788, 2.303054, 12.32301], [9.615927, 3.375859, 12.32301], [3.364787, 4.520206, 12.328901], [5.650358, 2.839457, 12.237297], [9.885786, 1.427647, 10.311206], [3.65975, 2.544361, 10.315836], [3.128884, 6.495008, 10.315682], [8.171831, -0.816094, 10.315682], [7.640965, 3.134553, 10.315836], [3.366432, 4.495034, 8.31491], [8.473976, -2.807781, 8.40934], [7.934283, 1.183879, 8.31491], [1.671958, 2.285685, 8.282553], [9.628757, 3.393229, 8.282553], [8.156703, -0.79162, 6.402169], [7.592673, 3.123985, 6.379861], [9.885786, 1.427647, 6.060528], [3.708043, 2.554928, 6.379861], [3.144012, 6.470534, 6.402169], [2.875677, 0.017612, 16.652101], [8.425038, 5.661302, 16.652101], [5.64897, -0.031175, 16.657587], [5.650358, 2.839457, 16.356727], [5.651745, 5.710089, 16.657587], [4.263975, 1.442123, 18.562858], [7.075087, -1.42294, 18.554743], [4.225628, 7.101854, 18.554743], [7.03674, 4.236791, 18.562858], [4.238548, -1.395971, 18.650123], [5.650358, 2.839457, -0.006856], [5.621102, 5.666181, -0.002634], [2.828662, 0.038505, -0.01403], [8.472053, 5.640409, -0.01403], [5.679614, 0.012733, -0.002634], [7.019063, 4.240338, 2.009381], [4.238548, -1.395971, 1.912815], [4.281652, 1.438576, 2.009381], [7.076712, -1.426735, 2.00528], [4.224003, 7.105649, 2.00528], [8.380067, 5.670609, 3.905009], [5.687499, -0.037595, 3.931953], [0.00312, 0.015838, 5.019867], [5.613216, 5.716508, 3.931953], [2.920649, 0.008305, 3.905009], [5.962828, 0.896946, 14.232909], [5.337887, 4.781967, 14.232909], [1.942537, 0.320677, 14.229523], [4.238548, -1.395971, 14.529132], [9.358178, 5.358237, 14.229523], [5.113955, 6.805026, 12.32301], [7.331106, 5.125028, 12.328901], [3.969609, 0.553886, 12.328901], [6.18676, -1.126112, 12.32301], [0.00312, 0.015838, 12.239918], [4.238548, -1.395971, 10.311206], [9.305909, 5.36093, 10.315682], [5.945454, 0.848849, 10.315836], [5.355261, 4.830064, 10.315836], [1.994806, 0.317983, 10.315682], [6.20413, -1.138943, 8.282553], [5.650358, 2.839457, 8.380387], [5.096586, 6.817856, 8.282553], [7.305935, 5.123382, 8.31491], [3.99478, 0.555531, 8.31491], [5.365829, 4.781772, 6.379861], [2.01928, 0.333111, 6.402169], [4.238548, -1.395971, 6.060528], [9.281435, 5.345802, 6.402169], [5.934886, 0.897142, 6.379861]]}}, {"cell": "Σ5(100) twist boundary with one S", "site": "in place of one Al, 1.3 Å from site 3, with like sites only 2.79 Å apart, 4 neighbours at 2.34–2.46 Å and the next at 2.89", "energy_from_the_grain_eV": -0.456, "k_mesh": [6, 6, 3], "energy_eV": -54401.41115713937, "stress_GPa": [[-0.4625, 0.101, 0.2262], [0.101, -0.7322, -0.2897], [0.2262, -0.2897, -0.3787]], "total_site_moment_bohr_magnetons": 0.0, "start_made_by": "relaxation in the learned potential PET-OMat", "start_angstrom": {"symbols": ["Al", "Al", "Al", "Al", "Al", "Al", "Al", "Al", "Al", "Al", "Al", "Al", "Al", "Al", "Al", "Al", "Al", "Al", "Al", "Al", "Al", "Al", "Al", "Al", "Al", "Al", "Al", "Al", "Al", "Al", "Al", "Al", "Al", "Al", "Al", "Al", "Al", "Al", "Al", "Al", "Al", "Al", "S", "Al", "Al", "Al", "Al", "Al", "Al", "Al", "Al", "Al", "Al", "Al", "Al", "Al", "Al", "Al", "Al", "Al", "Al", "Al", "Al", "Al", "Al", "Al", "Al", "Al", "Al", "Al", "Al", "Al", "Al", "Al", "Al", "Al", "Al", "Al", "Al", "Al", "Al", "Al", "Al", "Al", "Al", "Al", "Al", "Al", "Al", "Al", "Al", "Al", "Al", "Al", "Al", "Al", "Al", "Al", "Al", "Al"], "cell": [[8.470856, -2.823619, 0.0], [2.823619, 8.470856, 0.0], [0.0, 0.0, 20.58118]], "positions": [[8.557098, 2.759756, 16.685797], [2.821807, 2.756349, 16.679583], [2.899437, 5.546835, 16.630643], [8.478509, -2.846724, 16.387066], [8.548969, -0.010889, 16.709656], [9.974415, 4.174426, 18.575411], [4.307849, 4.14387, 18.581296], [7.102992, 1.36299, 18.587557], [1.450818, 1.322475, 18.603452], [9.965445, 1.350096, 18.666389], [8.540796, -2.906489, 0.022346], [8.533542, -0.082011, 0.019613], [8.55094, 2.750276, 0.012725], [2.907474, 2.711191, 0.015389], [2.924173, 5.570775, 0.017681], [1.474981, 1.29248, 2.027304], [9.997481, 1.325448, 1.939128], [10.002695, 4.150186, 2.045377], [4.333827, 4.127422, 2.030936], [7.111924, 1.322707, 2.017956], [2.873477, 2.722451, 3.930094], [2.958258, 5.533417, 4.019823], [5.649666, 2.678513, 4.165385], [8.586378, -0.050925, 3.91127], [8.593608, 2.690359, 3.876711], [3.060167, 6.617491, 14.233627], [8.08772, -0.782598, 14.266905], [7.548679, 3.235529, 14.299163], [9.838143, 1.4495, 14.536244], [3.661563, 2.617362, 14.223248], [7.856983, 1.251573, 12.347796], [1.613141, 2.378614, 12.348933], [9.54018, 3.463992, 12.346693], [3.287197, 4.612302, 12.331508], [5.584867, 2.939845, 12.273179], [9.787598, 1.508066, 10.328998], [3.591577, 2.637905, 10.345664], [3.048234, 6.609483, 10.346696], [8.105957, -0.689493, 10.298077], [7.541397, 3.25308, 10.344365], [3.211234, 4.587856, 8.324566], [8.4258, -2.683161, 8.407218], [8.008671, 1.820323, 7.360729], [1.63172, 2.335823, 8.303738], [9.490151, 3.522212, 8.392114], [8.108665, -0.859704, 6.341752], [7.410351, 3.670527, 6.014934], [9.952954, 1.3133, 6.006039], [3.720657, 2.539443, 6.400472], [2.947134, 6.600451, 6.44575], [2.907753, -0.065183, 16.681631], [8.471251, 5.577951, 16.677624], [5.723348, -0.105172, 16.635597], [5.651927, 2.798096, 16.395389], [5.725769, 5.636575, 16.705846], [4.325146, 1.345781, 18.573287], [7.131691, -1.504915, 18.584482], [4.279836, 7.011542, 18.585563], [7.098063, 4.148091, 18.603778], [4.313789, -1.474927, 18.667022], [5.70608, 2.736517, 0.015287], [5.706951, 5.573227, 0.018604], [2.901645, -0.075357, 0.021476], [8.554669, 5.542037, 0.020604], [5.742203, -0.085723, 0.018078], [7.121936, 4.121089, 1.993416], [4.333102, -1.498071, 1.964456], [4.339969, 1.306257, 2.042678], [7.15052, -1.52548, 2.037943], [4.310377, 6.981341, 2.047018], [8.512819, 5.528074, 3.949396], [5.760179, -0.170334, 4.019976], [0.030339, -0.076047, 4.259211], [5.781825, 5.568171, 3.933207], [2.937675, -0.112606, 3.961575], [5.887766, 0.976642, 14.246014], [5.265409, 4.856488, 14.264895], [1.899262, 0.413526, 14.292002], [4.198067, -1.370207, 14.536135], [9.316429, 5.449451, 14.219798], [5.047499, 6.896263, 12.356901], [7.261402, 5.203244, 12.352972], [3.903692, 0.638725, 12.339658], [6.124973, -1.022352, 12.325673], [-0.042848, 0.131209, 12.263925], [4.158056, -1.307105, 10.328685], [9.245328, 5.485267, 10.363987], [5.877172, 0.977653, 10.304393], [5.254631, 4.943964, 10.33773], [1.932232, 0.395878, 10.33595], [6.132928, -1.032807, 8.331381], [5.56332, 2.98402, 8.391333], [5.003437, 6.884086, 8.307773], [7.231263, 5.226327, 8.307483], [3.92119, 0.640532, 8.324968], [5.101829, 4.89244, 6.373348], [1.924229, 0.345363, 6.359342], [4.16621, -1.410015, 6.126281], [9.317124, 5.48336, 6.446349], [5.91346, 0.91293, 6.407734]]}, "relaxed_by_dft_angstrom": {"symbols": ["Al", "Al", "Al", "Al", "Al", "Al", "Al", "Al", "Al", "Al", "Al", "Al", "Al", "Al", "Al", "Al", "Al", "Al", "Al", "Al", "Al", "Al", "Al", "Al", "Al", "Al", "Al", "Al", "Al", "Al", "Al", "Al", "Al", "Al", "Al", "Al", "Al", "Al", "Al", "Al", "Al", "Al", "S", "Al", "Al", "Al", "Al", "Al", "Al", "Al", "Al", "Al", "Al", "Al", "Al", "Al", "Al", "Al", "Al", "Al", "Al", "Al", "Al", "Al", "Al", "Al", "Al", "Al", "Al", "Al", "Al", "Al", "Al", "Al", "Al", "Al", "Al", "Al", "Al", "Al", "Al", "Al", "Al", "Al", "Al", "Al", "Al", "Al", "Al", "Al", "Al", "Al", "Al", "Al", "Al", "Al", "Al", "Al", "Al", "Al"], "cell": [[8.470856, -2.823619, 0.0], [2.823619, 8.470856, 0.0], [0.0, 0.0, 20.58118]], "positions": [[8.557819, 2.76099, 16.688049], [2.821905, 2.759082, 16.680824], [2.9001, 5.542318, 16.637457], [8.492164, -2.85602, 16.380176], [8.538406, -0.012981, 16.706089], [9.974646, 4.173125, 18.577169], [4.310899, 4.142402, 18.585946], [7.107441, 1.363432, 18.587158], [1.449156, 1.322446, 18.59751], [9.958962, 1.346071, 18.667435], [8.543863, -2.906947, 0.021918], [8.526622, -0.082493, 0.017562], [8.548843, 2.757036, 0.008501], [2.902986, 2.713111, 0.016831], [2.920863, 5.570996, 0.017015], [1.46392, 1.30282, 2.032199], [9.986156, 1.3209, 1.930109], [10.002278, 4.157703, 2.041845], [4.332108, 4.127702, 2.026353], [7.113782, 1.328632, 2.008196], [2.876528, 2.725023, 3.929372], [2.954553, 5.529691, 4.005994], [5.671301, 2.680934, 4.157512], [8.565251, -0.051767, 3.923752], [8.599424, 2.69363, 3.854223], [3.064486, 6.617082, 14.23812], [8.093717, -0.793764, 14.262454], [7.537021, 3.244379, 14.306404], [9.835284, 1.466137, 14.55245], [3.653162, 2.612055, 14.220204], [7.863222, 1.243536, 12.37514], [1.611906, 2.374941, 12.345172], [9.539821, 3.45954, 12.35898], [3.278761, 4.605875, 12.332004], [5.585104, 2.927332, 12.27949], [9.78356, 1.500519, 10.331612], [3.595944, 2.618695, 10.340077], [3.04577, 6.590189, 10.351607], [8.107901, -0.690223, 10.296125], [7.551467, 3.237694, 10.361772], [3.22716, 4.578417, 8.33104], [8.42986, -2.720242, 8.431494], [8.011297, 1.927626, 7.255948], [1.639935, 2.331858, 8.30638], [9.492799, 3.508612, 8.391131], [8.130981, -0.864397, 6.382278], [7.39529, 3.767022, 5.946769], [9.982777, 1.304579, 5.962985], [3.744326, 2.522489, 6.400234], [2.943165, 6.593929, 6.439065], [2.906431, -0.057594, 16.680548], [8.472663, 5.579588, 16.678023], [5.717978, -0.108395, 16.652208], [5.669196, 2.786768, 16.399759], [5.722671, 5.632819, 16.704685], [4.323133, 1.349157, 18.577526], [7.135086, -1.511158, 18.58655], [4.281609, 7.012894, 18.580737], [7.098469, 4.14835, 18.597182], [4.309948, -1.47578, 18.669729], [5.714084, 2.738525, 0.014662], [5.700711, 5.574438, 0.019284], [2.897997, -0.068347, 0.022488], [8.548606, 5.54312, 0.024585], [5.739934, -0.086878, 0.014995], [7.116184, 4.127298, 2.000726], [4.322511, -1.500053, 1.970652], [4.334759, 1.31095, 2.036623], [7.145111, -1.524985, 2.04059], [4.30541, 6.992939, 2.05044], [8.51663, 5.525088, 3.963517], [5.739734, -0.162936, 3.999625], [0.038138, -0.068605, 4.273224], [5.772058, 5.572156, 3.941054], [2.918377, -0.094528, 3.962843], [5.889101, 0.968137, 14.257925], [5.255424, 4.854343, 14.262888], [1.898865, 0.40797, 14.28223], [4.195446, -1.364215, 14.550355], [9.309426, 5.445711, 14.219185], [5.046545, 6.892128, 12.364079], [7.258825, 5.206107, 12.349593], [3.913286, 0.631903, 12.342492], [6.125975, -1.026607, 12.3313], [-0.049752, 0.120927, 12.256559], [4.162159, -1.308381, 10.332909], [9.239211, 5.472451, 10.350885], [5.905127, 0.963695, 10.305563], [5.251911, 4.927568, 10.348685], [1.93395, 0.391593, 10.341655], [6.144531, -1.032896, 8.33633], [5.574795, 2.976101, 8.405699], [4.999311, 6.880732, 8.318141], [7.226527, 5.248183, 8.305092], [3.920906, 0.619258, 8.319379], [5.078204, 4.90574, 6.38886], [1.916838, 0.342737, 6.372753], [4.15747, -1.394098, 6.101558], [9.321891, 5.489716, 6.471206], [5.942133, 0.895174, 6.409147]]}}, {"cell": "Σ5(100) twist boundary with one S", "site": "interstitial, with like sites only 2.49 Å apart, 4 neighbours at 2.30–2.35 Å and the next at 2.96", "energy_from_the_grain_eV": -0.264, "k_mesh": [6, 6, 3], "energy_eV": -54941.56699535357, "stress_GPa": [[-1.3389, -0.0214, 0.3555], [-0.0214, -1.2179, -0.0573], [0.3555, -0.0573, -1.1711]], "total_site_moment_bohr_magnetons": 0.0, "start_made_by": "relaxation in the learned potential PET-OMat", "start_angstrom": {"symbols": ["Al", "Al", "Al", "Al", "Al", "Al", "Al", "Al", "Al", "Al", "Al", "Al", "Al", "Al", "Al", "Al", "Al", "Al", "Al", "Al", "Al", "Al", "Al", "Al", "Al", "Al", "Al", "Al", "Al", "Al", "Al", "Al", "Al", "Al", "Al", "Al", "Al", "Al", "Al", "Al", "Al", "Al", "Al", "Al", "Al", "Al", "Al", "Al", "Al", "Al", "Al", "Al", "Al", "Al", "Al", "Al", "Al", "Al", "Al", "Al", "Al", "Al", "Al", "Al", "Al", "Al", "Al", "Al", "Al", "Al", "Al", "Al", "Al", "Al", "Al", "Al", "Al", "Al", "Al", "Al", "Al", "Al", "Al", "Al", "Al", "Al", "Al", "Al", "Al", "Al", "Al", "Al", "Al", "Al", "Al", "Al", "Al", "Al", "Al", "Al", "S"], "cell": [[8.470856, -2.823619, 0.0], [2.823619, 8.470856, 0.0], [0.0, 0.0, 20.58118]], "positions": [[8.633389, 2.855968, 16.596428], [2.895089, 2.863128, 16.672737], [2.963595, 5.60414, 16.625417], [8.53007, -2.845623, 16.354896], [8.621584, 0.052482, 16.655019], [10.037289, 4.244428, 18.535856], [4.379978, 4.221433, 18.572659], [7.195985, 1.453348, 18.528373], [1.547662, 1.390696, 18.530705], [10.025556, 1.450069, 18.630313], [8.621692, -2.852868, -0.031429], [8.669198, -0.046846, -0.096261], [8.644122, 2.849418, 0.00345], [2.981188, 2.830901, 0.001027], [2.994585, 5.655112, -0.002824], [1.559738, 1.37956, 1.977518], [10.047757, 1.4499, 1.980674], [10.093296, 4.238438, 2.058294], [4.448411, 4.199649, 1.983377], [7.205778, 1.228468, 1.75055], [2.749458, 2.825395, 3.952542], [3.244576, 5.508996, 3.9857], [5.33402, 2.804683, 4.454303], [8.565291, 0.018294, 3.878164], [9.350973, 3.371388, 4.626162], [3.019073, 6.529319, 14.196279], [8.038449, -0.883954, 14.277743], [7.505399, 3.107504, 14.230232], [9.855565, 1.381984, 14.498957], [3.615243, 2.480469, 14.218019], [7.822829, 1.119694, 12.330512], [1.560912, 2.261393, 12.341875], [9.500424, 3.34295, 12.308214], [3.256833, 4.49104, 12.324054], [5.529557, 2.83091, 12.250417], [9.768021, 1.3815, 10.33125], [3.516081, 2.512285, 10.326631], [3.000745, 6.486905, 10.319978], [8.0447, -0.850842, 10.328034], [7.503495, 3.099395, 10.329855], [3.234606, 4.516677, 8.320535], [8.327326, -2.816025, 8.36699], [7.788025, 1.091901, 8.329835], [1.509358, 2.231911, 8.323154], [9.478919, 3.339439, 8.368659], [7.94206, -0.924546, 6.269963], [7.432665, 3.086668, 6.500777], [9.735058, 1.24847, 6.231978], [3.523802, 2.521261, 6.469096], [2.976999, 6.545519, 6.414251], [2.990706, 0.034107, 16.58038], [8.528293, 5.66626, 16.660325], [5.796708, -0.046937, 16.611785], [5.710956, 2.799741, 16.366216], [5.774373, 5.680199, 16.654862], [4.396088, 1.437759, 18.524327], [7.231436, -1.436617, 18.511846], [4.350045, 7.099929, 18.523263], [7.167726, 4.216448, 18.55491], [4.347527, -1.385582, 18.573683], [5.801528, 2.825547, -0.010776], [5.758438, 5.713821, -0.068745], [2.970991, 0.051952, -0.037933], [8.646657, 5.673363, -0.101003], [5.785414, -0.02293, -0.13709], [7.248277, 4.400504, 1.826863], [4.395448, -1.324132, 1.881641], [4.394916, 1.438205, 2.045285], [7.251709, -1.445909, 1.924887], [4.397569, 7.080758, 2.010262], [8.621203, 5.848045, 3.885504], [5.793415, 0.010669, 3.950406], [0.153705, -0.00128, 4.150474], [5.924263, 5.691007, 3.880645], [2.982628, -0.002228, 3.98077], [5.837509, 0.885384, 14.194512], [5.216686, 4.756756, 14.273594], [1.853868, 0.280804, 14.223282], [4.201861, -1.44994, 14.491948], [9.269642, 5.310456, 14.211433], [5.003513, 6.7677, 12.329488], [7.214502, 5.086109, 12.3372], [3.849427, 0.520601, 12.305776], [6.079432, -1.155515, 12.325389], [-0.113329, 0.002342, 12.245479], [4.115079, -1.42773, 10.323172], [9.177276, 5.341904, 10.320628], [5.813909, 0.83191, 10.326246], [5.219841, 4.813695, 10.328817], [1.853268, 0.272514, 10.320487], [6.05945, -1.135661, 8.324572], [5.483463, 2.841181, 8.420792], [4.974663, 6.786533, 8.296563], [7.172754, 5.101647, 8.32681], [3.81486, 0.523549, 8.330313], [5.202942, 4.828921, 6.317421], [1.821257, 0.293869, 6.365156], [4.184021, -1.415149, 6.101291], [9.167846, 5.321234, 6.439321], [5.779693, 0.899097, 6.43823], [7.413248, 2.744693, 3.49894]]}, "relaxed_by_dft_angstrom": {"symbols": ["Al", "Al", "Al", "Al", "Al", "Al", "Al", "Al", "Al", "Al", "Al", "Al", "Al", "Al", "Al", "Al", "Al", "Al", "Al", "Al", "Al", "Al", "Al", "Al", "Al", "Al", "Al", "Al", "Al", "Al", "Al", "Al", "Al", "Al", "Al", "Al", "Al", "Al", "Al", "Al", "Al", "Al", "Al", "Al", "Al", "Al", "Al", "Al", "Al", "Al", "Al", "Al", "Al", "Al", "Al", "Al", "Al", "Al", "Al", "Al", "Al", "Al", "Al", "Al", "Al", "Al", "Al", "Al", "Al", "Al", "Al", "Al", "Al", "Al", "Al", "Al", "Al", "Al", "Al", "Al", "Al", "Al", "Al", "Al", "Al", "Al", "Al", "Al", "Al", "Al", "Al", "Al", "Al", "Al", "Al", "Al", "Al", "Al", "Al", "Al", "S"], "cell": [[8.470856, -2.823619, 0.0], [2.823619, 8.470856, 0.0], [0.0, 0.0, 20.58118]], "positions": [[8.632983, 2.847784, 16.60568], [2.892372, 2.848225, 16.666313], [2.965015, 5.595029, 16.618827], [8.540263, -2.840657, 16.346183], [8.606254, 0.042262, 16.64589], [10.042353, 4.243773, 18.532661], [4.381963, 4.217002, 18.561683], [7.189536, 1.443748, 18.524455], [1.533236, 1.387323, 18.525994], [10.025062, 1.434732, 18.6246], [8.613361, -2.849464, -0.035714], [8.642606, -0.035965, -0.088406], [8.632083, 2.850144, -0.021592], [2.971523, 2.815107, -0.008756], [2.997744, 5.650635, -0.012479], [1.534658, 1.374996, 1.979784], [10.061856, 1.436904, 1.955415], [10.102173, 4.249366, 2.043325], [4.436984, 4.188531, 1.981246], [7.199093, 1.254678, 1.768486], [2.717889, 2.80211, 3.954957], [3.253638, 5.471883, 3.991735], [5.317042, 2.846682, 4.458058], [8.537893, -0.001659, 3.886805], [9.360684, 3.406573, 4.591534], [3.026921, 6.530388, 14.194011], [8.04462, -0.886157, 14.262431], [7.50735, 3.115612, 14.237354], [9.840132, 1.390253, 14.507718], [3.619307, 2.489846, 14.209215], [7.824835, 1.127264, 12.335644], [1.567359, 2.26681, 12.337311], [9.501846, 3.343612, 12.317132], [3.257613, 4.494282, 12.317366], [5.537751, 2.827589, 12.25078], [9.764542, 1.39029, 10.326156], [3.526962, 2.511667, 10.320697], [3.008215, 6.483488, 10.320919], [8.049165, -0.847115, 10.329663], [7.511421, 3.105243, 10.330048], [3.237297, 4.512294, 8.318334], [8.340066, -2.81679, 8.373427], [7.800269, 1.10665, 8.331498], [1.527647, 2.245744, 8.316724], [9.488582, 3.347788, 8.362174], [7.972341, -0.913431, 6.305146], [7.455225, 3.102795, 6.501892], [9.748754, 1.290733, 6.204886], [3.530952, 2.523675, 6.460083], [2.985448, 6.538905, 6.413803], [2.987643, 0.024492, 16.592598], [8.533825, 5.659937, 16.662812], [5.788677, -0.052027, 16.623207], [5.72082, 2.811327, 16.358604], [5.773005, 5.684013, 16.650315], [4.391628, 1.431494, 18.530944], [7.224055, -1.440674, 18.52008], [4.349341, 7.092299, 18.520797], [7.165928, 4.218368, 18.546789], [4.349795, -1.393999, 18.58959], [5.797987, 2.824233, -0.026493], [5.762885, 5.688785, -0.055956], [2.961253, 0.041809, -0.038999], [8.63611, 5.65278, -0.076168], [5.783993, -0.01607, -0.109849], [7.239716, 4.372888, 1.870908], [4.384095, -1.344143, 1.880095], [4.383206, 1.435814, 2.028101], [7.229855, -1.440444, 1.931658], [4.390153, 7.078161, 2.018662], [8.61493, 5.857494, 3.886555], [5.750977, 0.011583, 3.930873], [0.137351, -0.016719, 4.18949], [5.902832, 5.696812, 3.89972], [2.96559, -0.000878, 3.959607], [5.845662, 0.882068, 14.201019], [5.217449, 4.759426, 14.266399], [1.862096, 0.293151, 14.224697], [4.187592, -1.440694, 14.505326], [9.269044, 5.317645, 14.208657], [5.009369, 6.772411, 12.333308], [7.218484, 5.088468, 12.3354], [3.855807, 0.520061, 12.312093], [6.079054, -1.15299, 12.324183], [-0.107067, 0.000305, 12.244924], [4.117865, -1.42352, 10.32013], [9.181903, 5.339919, 10.320517], [5.823084, 0.832972, 10.325432], [5.228173, 4.81137, 10.32585], [1.865071, 0.279534, 10.319318], [6.06601, -1.134454, 8.317855], [5.498739, 2.836747, 8.41695], [4.982747, 6.791126, 8.295291], [7.18652, 5.105588, 8.326343], [3.831116, 0.526022, 8.314897], [5.200079, 4.823798, 6.339065], [1.833621, 0.302127, 6.360556], [4.17243, -1.407085, 6.097473], [9.177815, 5.332935, 6.439649], [5.80369, 0.898938, 6.423033], [7.418237, 2.717602, 3.527182]]}}], "run_times": ["r²SCAN equation of state in the DFT code (1 atoms): 5 s on 16 vCPUs (AMD EPYC).", "vibrations with the learned potential PET-OMat (108 atoms): 67 s on 16 vCPUs (Intel Xeon).", "search for sites, and vibrations, with the learned potential PET-OMat, 4 runs (88 to 108 atoms): 109 to 470 s each on 16 vCPUs (AMD EPYC, Intel Xeon).", "r²SCAN relaxation, 15 runs (88 to 108 atoms): 35 to 1,081 s each on 16 vCPUs (AMD EPYC, Intel Xeon).", "search for the boundary's structure with the learned potential PET-OMat, 3 runs (88 to 100 atoms): 37 to 52 s each on 16 vCPUs (Intel Xeon)."]}